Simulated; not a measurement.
{"material": "Te in Au at 700 K", "family": "solutes at the grain boundaries of liners, plugs and other chip metals", "design": {"metal": "Au", "solute": "Te", "kelvin": 700}, "subject": "A solute's segregation to high-angle grain boundaries of a metal", "method": "The DFT code: r²SCAN with PAW at 420 eV and Gaussian smearing of 0.2 eV, extrapolated to none, with spin where the host is Co, and a starting spin on solutes that may keep one. One solute lies in a crystal of 96 to 128 atoms, or at one of three high-angle boundaries in a periodic bicrystal of 80 to 112. The learned potential PET-OMat (or PET-MAD, for Ti, and for O and F in Co, Mo and W) picks up to four sites at each, and DFT relaxes them. The boundaries' widths, the harmonic vibrations and the thermal expansion come from such a potential. White and Coghlan's isotherm combines the sites. Each energy is corrected, from DFT's stress, for the strain that the cell would release if the grain could swell or the boundary widen. The boundary's stiffness is the potential's.", "check_against_measurements": {"summary": "No usable free energy of one solute was found measured in any of these metals, so the checks are on others. On fourteen pairs in Cu, Ni, Al, Pt and Nb, the change between two solutes was 0.28 eV off, against 0.46 for predicting no change, and on ten in Fe it was 0.55 against 0.35, mostly since P and S were 1.1 and 0.7 eV too strong, with nearly every large change in the right direction. The measured values were about 0.6 of ours, so the error grows with the strength. Four pairs in hcp metals were checked, which is too few for a verdict. Ca and Y in Mg (−0.37 and −0.25 eV) were near the −0.32 and −0.27 that we derived from single boundaries' profiles (Mouhib 2024, whose own value from the peak is about −0.16, and Robson 2016). Co and Cr in Zr were too strong by 1.2 and 0.5 eV, against tracer diffusion's −0.07 and 0 (Corvalán Moya 2007), and the cause is unchecked. In an as-grown Ru film, which needn't be at equilibrium, one impurity that segregates in our calculation wasn't enriched at the boundaries (Wang and co-workers). Nothing checks the deepest site or the added volume, and the clean boundaries' energies, which the reports print, failed a check against hot metals, by threefold in W and Mo.", "properties": {"free energy of segregation to the boundaries": {"bar": "unchecked", "least_change_taken_as_resolved": "0.7 eV"}}, "failed": {"a clean boundary's energy": "an error in a change of 0.60 in the logarithm, against a bar of 0.30 and 0.50 for predicting no change"}}, "limits": "Three ordered boundaries stand for a polycrystal's. The sites fill independently, so solutes neither attract nor repel one another, beyond their own images 5 to 10 Å away. Whether the solute would dissolve or precipitate isn't tested. A site is set aside if the boundary rebuilds around it and stays so without the solute. In the small cell one grain can slide about 1 Å towards a solute. Such sites are kept, and their number is rough. A solute with no preference comes out near −0.05 eV, since the sites that are counted can make several monolayers. The boundaries in Ti, hcp Co and Au include twins or other boundaries of low energy, since some that are more general rebuild in the potential. r²SCAN in the DFT code gives hcp Co a fault of −75 mJ/m², against a measured 27 (Korner 1983), and magnetises Pd, which is held nonmagnetic here. The causes are unchecked. A solute with spin starts from one state in each cell, and no lower one is sought. In test cells of non-magnetic metals, of which only Cu's had a grain boundary, other starts lowered none by more than 0.13 eV, except Co in Au (0.7 eV). At the twist boundaries of Ti and hcp Co, the k-mesh lacks some of the cell's symmetry along its long axis, which the DFT code may warn of. The effect wasn't measured.", "values": [{"property": "volume that one dissolved atom adds", "value": 9.52, "unit": "Å³"}, {"property": "free energy of segregation to the boundaries", "value": -0.392, "unit": "eV"}, {"property": "segregation energy at the deepest site that was calculated", "value": -0.714, "unit": "eV"}], "free_energy_of_segregation_eV_by_kelvin": {"400": -0.479, "500": -0.448, "600": -0.419, "700": -0.392, "800": -0.366, "900": -0.342}, "report": "Au is fcc here, with a = 4.124 Å and a bulk modulus of 153 GPa.\nIn the grain, Te (in place of one Au, 12 neighbours at 2.99 Å and the next at 4.12) changes the volume by +9.52 Å³, or +54% of one Au atom's. The learned potential PET-OMat relaxed that cell, and r²SCAN's forces on it were too small to ask for a further step.\nThe energy to move one Te from the grain to each site, without vibrations, so that a negative one attracts it. The learned potential PET-OMat picked and first relaxed these sites, and r²SCAN in the DFT code relaxed them further wherever its forces asked for that. A site's number names a place in that clean boundary, and is the same for every solute in this metal. Its count can take in other sites that are nearly alike.\n  Σ9(221) tilt, clean 0.28 J/m² at 0 K:\n    -0.44 eV, counted as 7.8 sites/nm² (in place of one Au, 0.1 Å from site 3, with like sites only 2.92 Å apart, 10 neighbours at 2.76–3.06 Å and the next at 3.66)\n    -0.40 eV, counted as 7.8 sites/nm² (in place of one Au, 0.8 Å from site 4, with like sites only 2.92 Å apart, 7 neighbours at 2.81–3.04 Å and the next at 3.37)\n    -0.36 eV, counted as 7.8 sites/nm² (in place of one Au, 0.1 Å from site 1, with like sites only 2.92 Å apart, 10 neighbours at 2.79–3.06 Å and the next at 3.97)\n  Σ11(113) tilt, clean 0.12 J/m² at 0 K:\n    -0.33 eV, counted as 14.2 sites/nm² (in place of one Au, 0.2 Å from site 1, with like sites only 2.75 Å apart, 11 neighbours at 2.74–3.15 Å and the next at 3.91)\n    -0.31 eV, counted as 7.1 sites/nm² (in place of one Au, 0.2 Å from site 3, with like sites only 2.92 Å apart, 12 neighbours at 2.86–3.19 Å and the next at 4.01)\n    -0.15 eV, counted as 14.2 sites/nm² (in place of one Au, 0.3 Å from site 2, with like sites only 2.92 Å apart, 12 neighbours at 2.85–3.21 Å and the next at 4.02)\n  Σ5(100) twist, clean 0.32 J/m² at 0 K:\n    -0.71 eV, counted as 4.7 sites/nm² (in place of one Au, 0.3 Å from site 2, 12 neighbours at 2.84–3.42 Å and the next at 3.86)\n    -0.60 eV, counted as 18.8 sites/nm² (in place of one Au, 0.3 Å from site 1, with like sites only 2.70 Å apart, 10 neighbours at 2.69–3.23 Å and the next at 3.64)\n    -0.41 eV, counted as 18.8 sites/nm² (in place of one Au, 1.0 Å from site 3, 6 neighbours at 2.68–2.98 Å and the next at 3.35)\n    Sites set aside, since the metal stayed rebuilt in the potential once the solute was gone: 1.\nTo the three boundaries together, at 700 K and a quarter of a monolayer, the free energy of segregation is -0.39 eV. It would be -0.58 without the vibrations and thermal expansion, which are the learned potential's, on the structures that it relaxed.", "cells": [{"cell": "clean grain", "dft_version": "0.2.0", "k_mesh": [6, 6, 6], "energy_eV": -1421658.4147126144, "stress_GPa": [[-0.0061, 0.0, 0.0], [0.0, -0.0061, 0.0], [0.0, 0.0, -0.0061]], "total_site_moment_bohr_magnetons": 0.0, "start_made_by": "the ideal lattice", "start_angstrom": {"symbols": ["Au", "Au", "Au", "Au", "Au", "Au", "Au", "Au", "Au", "Au", "Au", "Au", "Au", "Au", "Au", "Au", "Au", "Au", "Au", "Au", "Au", "Au", "Au", "Au", "Au", "Au", "Au", "Au", "Au", "Au", "Au", "Au", "Au", "Au", "Au", "Au", "Au", "Au", "Au", "Au", "Au", "Au", "Au", "Au", "Au", "Au", "Au", "Au", "Au", "Au", "Au", "Au", "Au", "Au", "Au", "Au", "Au", "Au", "Au", "Au", "Au", "Au", "Au", "Au", "Au", "Au", "Au", "Au", "Au", "Au", "Au", "Au", "Au", "Au", "Au", "Au", "Au", "Au", "Au", "Au", "Au", "Au", "Au", "Au", "Au", "Au", "Au", "Au", "Au", "Au", "Au", "Au", "Au", "Au", "Au", "Au", "Au", "Au", "Au", "Au", "Au", "Au", "Au", "Au", "Au", "Au", "Au", "Au"], "cell": [[12.3729, 0.0, 0.0], [0.0, 12.3729, 0.0], [0.0, 0.0, 12.3729]], "positions": [[0.0, 0.0, 0.0], [0.0, 2.06215, 2.06215], [2.06215, 0.0, 2.06215], [2.06215, 2.06215, 0.0], [0.0, 0.0, 4.1243], [0.0, 2.06215, 6.18645], [2.06215, 0.0, 6.18645], [2.06215, 2.06215, 4.1243], [0.0, 0.0, 8.2486], [0.0, 2.06215, 10.31075], [2.06215, 0.0, 10.31075], [2.06215, 2.06215, 8.2486], [0.0, 4.1243, 0.0], [0.0, 6.18645, 2.06215], [2.06215, 4.1243, 2.06215], [2.06215, 6.18645, 0.0], [0.0, 4.1243, 4.1243], [0.0, 6.18645, 6.18645], [2.06215, 4.1243, 6.18645], [2.06215, 6.18645, 4.1243], [0.0, 4.1243, 8.2486], [0.0, 6.18645, 10.31075], [2.06215, 4.1243, 10.31075], [2.06215, 6.18645, 8.2486], [0.0, 8.2486, 0.0], [0.0, 10.31075, 2.06215], [2.06215, 8.2486, 2.06215], [2.06215, 10.31075, 0.0], [0.0, 8.2486, 4.1243], [0.0, 10.31075, 6.18645], [2.06215, 8.2486, 6.18645], [2.06215, 10.31075, 4.1243], [0.0, 8.2486, 8.2486], [0.0, 10.31075, 10.31075], [2.06215, 8.2486, 10.31075], [2.06215, 10.31075, 8.2486], [4.1243, 0.0, 0.0], [4.1243, 2.06215, 2.06215], [6.18645, 0.0, 2.06215], [6.18645, 2.06215, 0.0], [4.1243, 0.0, 4.1243], [4.1243, 2.06215, 6.18645], [6.18645, 0.0, 6.18645], [6.18645, 2.06215, 4.1243], [4.1243, 0.0, 8.2486], [4.1243, 2.06215, 10.31075], [6.18645, 0.0, 10.31075], [6.18645, 2.06215, 8.2486], [4.1243, 4.1243, 0.0], [4.1243, 6.18645, 2.06215], [6.18645, 4.1243, 2.06215], [6.18645, 6.18645, 0.0], [4.1243, 4.1243, 4.1243], [4.1243, 6.18645, 6.18645], [6.18645, 4.1243, 6.18645], [6.18645, 6.18645, 4.1243], [4.1243, 4.1243, 8.2486], [4.1243, 6.18645, 10.31075], [6.18645, 4.1243, 10.31075], [6.18645, 6.18645, 8.2486], [4.1243, 8.2486, 0.0], [4.1243, 10.31075, 2.06215], [6.18645, 8.2486, 2.06215], [6.18645, 10.31075, 0.0], [4.1243, 8.2486, 4.1243], [4.1243, 10.31075, 6.18645], [6.18645, 8.2486, 6.18645], [6.18645, 10.31075, 4.1243], [4.1243, 8.2486, 8.2486], [4.1243, 10.31075, 10.31075], [6.18645, 8.2486, 10.31075], [6.18645, 10.31075, 8.2486], [8.2486, 0.0, 0.0], [8.2486, 2.06215, 2.06215], [10.31075, 0.0, 2.06215], [10.31075, 2.06215, 0.0], [8.2486, 0.0, 4.1243], [8.2486, 2.06215, 6.18645], [10.31075, 0.0, 6.18645], [10.31075, 2.06215, 4.1243], [8.2486, 0.0, 8.2486], [8.2486, 2.06215, 10.31075], [10.31075, 0.0, 10.31075], [10.31075, 2.06215, 8.2486], [8.2486, 4.1243, 0.0], [8.2486, 6.18645, 2.06215], [10.31075, 4.1243, 2.06215], [10.31075, 6.18645, 0.0], [8.2486, 4.1243, 4.1243], [8.2486, 6.18645, 6.18645], [10.31075, 4.1243, 6.18645], [10.31075, 6.18645, 4.1243], [8.2486, 4.1243, 8.2486], [8.2486, 6.18645, 10.31075], [10.31075, 4.1243, 10.31075], [10.31075, 6.18645, 8.2486], [8.2486, 8.2486, 0.0], [8.2486, 10.31075, 2.06215], [10.31075, 8.2486, 2.06215], [10.31075, 10.31075, 0.0], [8.2486, 8.2486, 4.1243], [8.2486, 10.31075, 6.18645], [10.31075, 8.2486, 6.18645], [10.31075, 10.31075, 4.1243], [8.2486, 8.2486, 8.2486], [8.2486, 10.31075, 10.31075], [10.31075, 8.2486, 10.31075], [10.31075, 10.31075, 8.2486]]}, "relaxed_by_dft_angstrom": {"symbols": ["Au", "Au", "Au", "Au", "Au", "Au", "Au", "Au", "Au", "Au", "Au", "Au", "Au", "Au", "Au", "Au", "Au", "Au", "Au", "Au", "Au", "Au", "Au", "Au", "Au", "Au", "Au", "Au", "Au", "Au", "Au", "Au", "Au", "Au", "Au", "Au", "Au", "Au", "Au", "Au", "Au", "Au", "Au", "Au", "Au", "Au", "Au", "Au", "Au", "Au", "Au", "Au", "Au", "Au", "Au", "Au", "Au", "Au", "Au", "Au", "Au", "Au", "Au", "Au", "Au", "Au", "Au", "Au", "Au", "Au", "Au", "Au", "Au", "Au", "Au", "Au", "Au", "Au", "Au", "Au", "Au", "Au", "Au", "Au", "Au", "Au", "Au", "Au", "Au", "Au", "Au", "Au", "Au", "Au", "Au", "Au", "Au", "Au", "Au", "Au", "Au", "Au", "Au", "Au", "Au", "Au", "Au", "Au"], "cell": [[12.3729, 0.0, 0.0], [0.0, 12.3729, 0.0], [0.0, 0.0, 12.3729]], "positions": [[0.0, 0.0, 0.0], [0.0, 2.06215, 2.06215], [2.06215, 0.0, 2.06215], [2.06215, 2.06215, 0.0], [0.0, 0.0, 4.1243], [0.0, 2.06215, 6.18645], [2.06215, 0.0, 6.18645], [2.06215, 2.06215, 4.1243], [0.0, 0.0, 8.2486], [0.0, 2.06215, 10.31075], [2.06215, 0.0, 10.31075], [2.06215, 2.06215, 8.2486], [0.0, 4.1243, 0.0], [0.0, 6.18645, 2.06215], [2.06215, 4.1243, 2.06215], [2.06215, 6.18645, 0.0], [0.0, 4.1243, 4.1243], [0.0, 6.18645, 6.18645], [2.06215, 4.1243, 6.18645], [2.06215, 6.18645, 4.1243], [0.0, 4.1243, 8.2486], [0.0, 6.18645, 10.31075], [2.06215, 4.1243, 10.31075], [2.06215, 6.18645, 8.2486], [0.0, 8.2486, 0.0], [0.0, 10.31075, 2.06215], [2.06215, 8.2486, 2.06215], [2.06215, 10.31075, 0.0], [0.0, 8.2486, 4.1243], [0.0, 10.31075, 6.18645], [2.06215, 8.2486, 6.18645], [2.06215, 10.31075, 4.1243], [0.0, 8.2486, 8.2486], [0.0, 10.31075, 10.31075], [2.06215, 8.2486, 10.31075], [2.06215, 10.31075, 8.2486], [4.1243, 0.0, 0.0], [4.1243, 2.06215, 2.06215], [6.18645, 0.0, 2.06215], [6.18645, 2.06215, 0.0], [4.1243, 0.0, 4.1243], [4.1243, 2.06215, 6.18645], [6.18645, 0.0, 6.18645], [6.18645, 2.06215, 4.1243], [4.1243, 0.0, 8.2486], [4.1243, 2.06215, 10.31075], [6.18645, 0.0, 10.31075], [6.18645, 2.06215, 8.2486], [4.1243, 4.1243, 0.0], [4.1243, 6.18645, 2.06215], [6.18645, 4.1243, 2.06215], [6.18645, 6.18645, 0.0], [4.1243, 4.1243, 4.1243], [4.1243, 6.18645, 6.18645], [6.18645, 4.1243, 6.18645], [6.18645, 6.18645, 4.1243], [4.1243, 4.1243, 8.2486], [4.1243, 6.18645, 10.31075], [6.18645, 4.1243, 10.31075], [6.18645, 6.18645, 8.2486], [4.1243, 8.2486, 0.0], [4.1243, 10.31075, 2.06215], [6.18645, 8.2486, 2.06215], [6.18645, 10.31075, 0.0], [4.1243, 8.2486, 4.1243], [4.1243, 10.31075, 6.18645], [6.18645, 8.2486, 6.18645], [6.18645, 10.31075, 4.1243], [4.1243, 8.2486, 8.2486], [4.1243, 10.31075, 10.31075], [6.18645, 8.2486, 10.31075], [6.18645, 10.31075, 8.2486], [8.2486, 0.0, 0.0], [8.2486, 2.06215, 2.06215], [10.31075, 0.0, 2.06215], [10.31075, 2.06215, 0.0], [8.2486, 0.0, 4.1243], [8.2486, 2.06215, 6.18645], [10.31075, 0.0, 6.18645], [10.31075, 2.06215, 4.1243], [8.2486, 0.0, 8.2486], [8.2486, 2.06215, 10.31075], [10.31075, 0.0, 10.31075], [10.31075, 2.06215, 8.2486], [8.2486, 4.1243, 0.0], [8.2486, 6.18645, 2.06215], [10.31075, 4.1243, 2.06215], [10.31075, 6.18645, 0.0], [8.2486, 4.1243, 4.1243], [8.2486, 6.18645, 6.18645], [10.31075, 4.1243, 6.18645], [10.31075, 6.18645, 4.1243], [8.2486, 4.1243, 8.2486], [8.2486, 6.18645, 10.31075], [10.31075, 4.1243, 10.31075], [10.31075, 6.18645, 8.2486], [8.2486, 8.2486, 0.0], [8.2486, 10.31075, 2.06215], [10.31075, 8.2486, 2.06215], [10.31075, 10.31075, 0.0], [8.2486, 8.2486, 4.1243], [8.2486, 10.31075, 6.18645], [10.31075, 8.2486, 6.18645], [10.31075, 10.31075, 4.1243], [8.2486, 8.2486, 8.2486], [8.2486, 10.31075, 10.31075], [10.31075, 8.2486, 10.31075], [10.31075, 10.31075, 8.2486]]}}, {"cell": "grain with one Te", "site": "in place of one Au, 12 neighbours at 2.99 Å and the next at 4.12", "energy_from_the_grain_eV": 0.0, "k_mesh": [6, 6, 6], "energy_eV": -1415488.6427545988, "stress_GPa": [[-0.7741, 0.0, -0.0], [0.0, -0.7741, -0.0], [-0.0, -0.0, -0.7741]], "total_site_moment_bohr_magnetons": 0.0, "start_made_by": "relaxation in the learned potential PET-OMat", "start_angstrom": {"symbols": ["Te", "Au", "Au", "Au", "Au", "Au", "Au", "Au", "Au", "Au", "Au", "Au", "Au", "Au", "Au", "Au", "Au", "Au", "Au", "Au", "Au", "Au", "Au", "Au", "Au", "Au", "Au", "Au", "Au", "Au", "Au", "Au", "Au", "Au", "Au", "Au", "Au", "Au", "Au", "Au", "Au", "Au", "Au", "Au", "Au", "Au", "Au", "Au", "Au", "Au", "Au", "Au", "Au", "Au", "Au", "Au", "Au", "Au", "Au", "Au", "Au", "Au", "Au", "Au", "Au", "Au", "Au", "Au", "Au", "Au", "Au", "Au", "Au", "Au", "Au", "Au", "Au", "Au", "Au", "Au", "Au", "Au", "Au", "Au", "Au", "Au", "Au", "Au", "Au", "Au", "Au", "Au", "Au", "Au", "Au", "Au", "Au", "Au", "Au", "Au", "Au", "Au", "Au", "Au", "Au", "Au", "Au", "Au"], "cell": [[12.3729, 0.0, 0.0], [0.0, 12.3729, 0.0], [0.0, 0.0, 12.3729]], "positions": [[0.001142, 0.002503, 0.005775], [0.001142, 2.115127, 2.118399], [2.113766, 0.002503, 2.118399], [2.113766, 2.115127, 0.005775], [0.001142, 0.002503, 4.127816], [0.001142, 2.064112, 6.192225], [2.062751, 0.002503, 6.192225], [2.072135, 2.073496, 4.146495], [0.001142, 0.002503, 8.256634], [0.001142, 2.115127, 10.266051], [2.113766, 0.002503, 10.266051], [2.072135, 2.073496, 8.237955], [0.001142, 4.124544, 0.005775], [0.001142, 6.188953, 2.067384], [2.072135, 4.143223, 2.076768], [2.062751, 6.188953, 0.005775], [0.001142, 4.145723, 4.148995], [0.001142, 6.188953, 6.192225], [2.069089, 4.131061, 6.192225], [2.069089, 6.188953, 4.134333], [0.001142, 4.145723, 8.235455], [0.001142, 6.188953, 10.317066], [2.072135, 4.143223, 10.307682], [2.069089, 6.188953, 8.250117], [0.001142, 8.253362, 0.005775], [0.001142, 10.262779, 2.118399], [2.072135, 8.234683, 2.076768], [2.113766, 10.262779, 0.005775], [0.001142, 8.232183, 4.148995], [0.001142, 10.313794, 6.192225], [2.069089, 8.246845, 6.192225], [2.072135, 10.30441, 4.146495], [0.001142, 8.232183, 8.235455], [0.001142, 10.262779, 10.266051], [2.072135, 8.234683, 10.307682], [2.072135, 10.30441, 8.237955], [4.123183, 0.002503, 0.005775], [4.141862, 2.073496, 2.076768], [6.187592, 0.002503, 2.067384], [6.187592, 2.064112, 0.005775], [4.144362, 0.002503, 4.148995], [4.1297, 2.07045, 6.192225], [6.187592, 0.002503, 6.192225], [6.187592, 2.07045, 4.134333], [4.144362, 0.002503, 8.235455], [4.141862, 2.073496, 10.307682], [6.187592, 0.002503, 10.317066], [6.187592, 2.07045, 8.250117], [4.144362, 4.145723, 0.005775], [4.1297, 6.188953, 2.073722], [6.187592, 4.131061, 2.073722], [6.187592, 6.188953, 0.005775], [4.129546, 4.130908, 4.13418], [4.129195, 6.188953, 6.192225], [6.187592, 4.130556, 6.192225], [6.187592, 6.188953, 4.133828], [4.129546, 4.130908, 8.250271], [4.1297, 6.188953, 10.310728], [6.187592, 4.131061, 10.310728], [6.187592, 6.188953, 8.250622], [4.144362, 8.232183, 0.005775], [4.141862, 10.30441, 2.076768], [6.187592, 8.246845, 2.073722], [6.187592, 10.313794, 0.005775], [4.129546, 8.246999, 4.13418], [4.1297, 10.307456, 6.192225], [6.187592, 8.24735, 6.192225], [6.187592, 10.307456, 4.134333], [4.129546, 8.246999, 8.250271], [4.141862, 10.30441, 10.307682], [6.187592, 8.246845, 10.310728], [6.187592, 10.307456, 8.250117], [8.252001, 0.002503, 0.005775], [8.233322, 2.073496, 2.076768], [10.261418, 0.002503, 2.118399], [10.261418, 2.115127, 0.005775], [8.230822, 0.002503, 4.148995], [8.245483, 2.07045, 6.192225], [10.312432, 0.002503, 6.192225], [10.303048, 2.073496, 4.146495], [8.230822, 0.002503, 8.235455], [8.233322, 2.073496, 10.307682], [10.261418, 0.002503, 10.266051], [10.303048, 2.073496, 8.237955], [8.230822, 4.145723, 0.005775], [8.245483, 6.188953, 2.073722], [10.303048, 4.143223, 2.076768], [10.312432, 6.188953, 0.005775], [8.245637, 4.130908, 4.13418], [8.245989, 6.188953, 6.192225], [10.306095, 4.131061, 6.192225], [10.306095, 6.188953, 4.134333], [8.245637, 4.130908, 8.250271], [8.245483, 6.188953, 10.310728], [10.303048, 4.143223, 10.307682], [10.306095, 6.188953, 8.250117], [8.230822, 8.232183, 0.005775], [8.233322, 10.30441, 2.076768], [10.303048, 8.234683, 2.076768], [10.261418, 10.262779, 0.005775], [8.245637, 8.246999, 4.13418], [8.245483, 10.307456, 6.192225], [10.306095, 8.246845, 6.192225], [10.303048, 10.30441, 4.146495], [8.245637, 8.246999, 8.250271], [8.233322, 10.30441, 10.307682], [10.303048, 8.234683, 10.307682], [10.303048, 10.30441, 8.237955]]}, "relaxed_by_dft_angstrom": {"symbols": ["Te", "Au", "Au", "Au", "Au", "Au", "Au", "Au", "Au", "Au", "Au", "Au", "Au", "Au", "Au", "Au", "Au", "Au", "Au", "Au", "Au", "Au", "Au", "Au", "Au", "Au", "Au", "Au", "Au", "Au", "Au", "Au", "Au", "Au", "Au", "Au", "Au", "Au", "Au", "Au", "Au", "Au", "Au", "Au", "Au", "Au", "Au", "Au", "Au", "Au", "Au", "Au", "Au", "Au", "Au", "Au", "Au", "Au", "Au", "Au", "Au", "Au", "Au", "Au", "Au", "Au", "Au", "Au", "Au", "Au", "Au", "Au", "Au", "Au", "Au", "Au", "Au", "Au", "Au", "Au", "Au", "Au", "Au", "Au", "Au", "Au", "Au", "Au", "Au", "Au", "Au", "Au", "Au", "Au", "Au", "Au", "Au", "Au", "Au", "Au", "Au", "Au", "Au", "Au", "Au", "Au", "Au", "Au"], "cell": [[12.3729, 0.0, 0.0], [0.0, 12.3729, 0.0], [0.0, 0.0, 12.3729]], "positions": [[0.001142, 0.002503, 0.005775], [0.001142, 2.115127, 2.118399], [2.113766, 0.002503, 2.118399], [2.113766, 2.115127, 0.005775], [0.001142, 0.002503, 4.127816], [0.001142, 2.064112, 6.192225], [2.062751, 0.002503, 6.192225], [2.072135, 2.073496, 4.146495], [0.001142, 0.002503, 8.256634], [0.001142, 2.115127, 10.266051], [2.113766, 0.002503, 10.266051], [2.072135, 2.073496, 8.237955], [0.001142, 4.124544, 0.005775], [0.001142, 6.188953, 2.067384], [2.072135, 4.143223, 2.076768], [2.062751, 6.188953, 0.005775], [0.001142, 4.145723, 4.148995], [0.001142, 6.188953, 6.192225], [2.069089, 4.131061, 6.192225], [2.069089, 6.188953, 4.134333], [0.001142, 4.145723, 8.235455], [0.001142, 6.188953, 10.317066], [2.072135, 4.143223, 10.307682], [2.069089, 6.188953, 8.250117], [0.001142, 8.253362, 0.005775], [0.001142, 10.262779, 2.118399], [2.072135, 8.234683, 2.076768], [2.113766, 10.262779, 0.005775], [0.001142, 8.232183, 4.148995], [0.001142, 10.313794, 6.192225], [2.069089, 8.246845, 6.192225], [2.072135, 10.30441, 4.146495], [0.001142, 8.232183, 8.235455], [0.001142, 10.262779, 10.266051], [2.072135, 8.234683, 10.307682], [2.072135, 10.30441, 8.237955], [4.123183, 0.002503, 0.005775], [4.141862, 2.073496, 2.076768], [6.187592, 0.002503, 2.067384], [6.187592, 2.064112, 0.005775], [4.144362, 0.002503, 4.148995], [4.1297, 2.07045, 6.192225], [6.187592, 0.002503, 6.192225], [6.187592, 2.07045, 4.134333], [4.144362, 0.002503, 8.235455], [4.141862, 2.073496, 10.307682], [6.187592, 0.002503, 10.317066], [6.187592, 2.07045, 8.250117], [4.144362, 4.145723, 0.005775], [4.1297, 6.188953, 2.073722], [6.187592, 4.131061, 2.073722], [6.187592, 6.188953, 0.005775], [4.129546, 4.130908, 4.13418], [4.129195, 6.188953, 6.192225], [6.187592, 4.130556, 6.192225], [6.187592, 6.188953, 4.133828], [4.129546, 4.130908, 8.250271], [4.1297, 6.188953, 10.310728], [6.187592, 4.131061, 10.310728], [6.187592, 6.188953, 8.250622], [4.144362, 8.232183, 0.005775], [4.141862, 10.30441, 2.076768], [6.187592, 8.246845, 2.073722], [6.187592, 10.313794, 0.005775], [4.129546, 8.246999, 4.13418], [4.1297, 10.307456, 6.192225], [6.187592, 8.24735, 6.192225], [6.187592, 10.307456, 4.134333], [4.129546, 8.246999, 8.250271], [4.141862, 10.30441, 10.307682], [6.187592, 8.246845, 10.310728], [6.187592, 10.307456, 8.250117], [8.252001, 0.002503, 0.005775], [8.233322, 2.073496, 2.076768], [10.261418, 0.002503, 2.118399], [10.261418, 2.115127, 0.005775], [8.230822, 0.002503, 4.148995], [8.245484, 2.07045, 6.192225], [10.312433, 0.002503, 6.192225], [10.303049, 2.073496, 4.146495], [8.230822, 0.002503, 8.235455], [8.233322, 2.073496, 10.307682], [10.261418, 0.002503, 10.266051], [10.303049, 2.073496, 8.237955], [8.230822, 4.145723, 0.005775], [8.245484, 6.188953, 2.073722], [10.303049, 4.143223, 2.076768], [10.312433, 6.188953, 0.005775], [8.245637, 4.130908, 4.13418], [8.245989, 6.188953, 6.192225], [10.306095, 4.131061, 6.192225], [10.306095, 6.188953, 4.134333], [8.245637, 4.130908, 8.250271], [8.245484, 6.188953, 10.310728], [10.303049, 4.143223, 10.307682], [10.306095, 6.188953, 8.250117], [8.230822, 8.232183, 0.005775], [8.233322, 10.30441, 2.076768], [10.303049, 8.234683, 2.076768], [10.261418, 10.262779, 0.005775], [8.245637, 8.246999, 4.13418], [8.245484, 10.307456, 6.192225], [10.306095, 8.246845, 6.192225], [10.303049, 10.30441, 4.146495], [8.245637, 8.246999, 8.250271], [8.233322, 10.30441, 10.307682], [10.303049, 8.234683, 10.307682], [10.303049, 10.30441, 8.237955]]}}, {"cell": "clean Σ9(221) tilt boundary", "k_mesh": [4, 4, 2], "energy_eV": -1263693.6479817806, "stress_GPa": [[1.8215, -0.0, -0.0], [-0.0, 0.8446, -0.0224], [-0.0, -0.0224, 0.1522]], "total_site_moment_bohr_magnetons": 0.0, "start_made_by": "relaxation in the learned potential PET-OMat", "start_angstrom": {"symbols": ["Au", "Au", "Au", "Au", "Au", "Au", "Au", "Au", "Au", "Au", "Au", "Au", "Au", "Au", "Au", "Au", "Au", "Au", "Au", "Au", "Au", "Au", "Au", "Au", "Au", "Au", "Au", "Au", "Au", "Au", "Au", "Au", "Au", "Au", "Au", "Au", "Au", "Au", "Au", "Au", "Au", "Au", "Au", "Au", "Au", "Au", "Au", "Au", "Au", "Au", "Au", "Au", "Au", "Au", "Au", "Au", "Au", "Au", "Au", "Au", "Au", "Au", "Au", "Au", "Au", "Au", "Au", "Au", "Au", "Au", "Au", "Au", "Au", "Au", "Au", "Au", "Au", "Au", "Au", "Au", "Au", "Au", "Au", "Au", "Au", "Au", "Au", "Au", "Au", "Au", "Au", "Au", "Au", "Au", "Au", "Au"], "cell": [[8.748961, -0.0, -0.0], [-0.0, 8.748961, -0.0], [-0.0, 0.874896, 22.723757]], "positions": [[0.733412, 8.960013, 17.651786], [2.191572, 2.654693, 18.190773], [0.733412, 5.008933, 18.8799], [2.191572, 7.443583, 19.701152], [0.733412, 1.157521, 20.371398], [2.191572, 3.588873, 20.951993], [0.733412, 5.997183, 21.730097], [2.191572, 8.419217, 22.417087], [0.733412, 1.274692, 0.333305], [2.191572, 3.696726, 1.020296], [0.733412, 6.105035, 1.798399], [2.191572, 8.536388, 2.378995], [0.733412, 2.250326, 3.049241], [2.191572, 4.684976, 3.870492], [0.733412, 7.039216, 4.559619], [2.191572, 0.733896, 5.098607], [2.191572, 6.579051, 16.989356], [0.733412, 2.227644, 15.759791], [2.191572, 4.598527, 15.063931], [0.733412, 7.06246, 14.569688], [2.191572, 0.665099, 13.858661], [0.733412, 3.07793, 13.030464], [2.191572, 5.591557, 12.386317], [0.733412, 8.031318, 11.790418], [2.191572, 1.662591, 10.959975], [0.733412, 4.102352, 10.364076], [2.191572, 6.615979, 9.719929], [0.733412, 9.02881, 8.891731], [2.191572, 2.631449, 8.180705], [0.733412, 5.095382, 7.686462], [2.191572, 7.466265, 6.990602], [0.733412, 3.114858, 5.761037], [3.649732, 8.960013, 17.651786], [5.107893, 2.654693, 18.190773], [3.649732, 5.008933, 18.8799], [5.107893, 7.443583, 19.701152], [3.649732, 1.157521, 20.371398], [5.107893, 3.588873, 20.951993], [3.649732, 5.997183, 21.730097], [5.107893, 8.419217, 22.417087], [3.649732, 1.274692, 0.333305], [5.107893, 3.696726, 1.020296], [3.649732, 6.105035, 1.798399], [5.107893, 8.536388, 2.378995], [3.649732, 2.250326, 3.049241], [5.107893, 4.684976, 3.870492], [3.649732, 7.039216, 4.559619], [5.107893, 0.733896, 5.098607], [5.107893, 6.579051, 16.989356], [3.649732, 2.227644, 15.759791], [5.107893, 4.598527, 15.063931], [3.649732, 7.06246, 14.569688], [5.107893, 0.665099, 13.858661], [3.649732, 3.07793, 13.030464], [5.107893, 5.591557, 12.386317], [3.649732, 8.031318, 11.790418], [5.107893, 1.662591, 10.959975], [3.649732, 4.102352, 10.364076], [5.107893, 6.615979, 9.719929], [3.649732, 9.02881, 8.891731], [5.107893, 2.631449, 8.180705], [3.649732, 5.095382, 7.686462], [5.107893, 7.466265, 6.990602], [3.649732, 3.114858, 5.761037], [6.566053, 8.960013, 17.651786], [8.024213, 2.654693, 18.190773], [6.566053, 5.008933, 18.8799], [8.024213, 7.443583, 19.701152], [6.566053, 1.157521, 20.371398], [8.024213, 3.588873, 20.951993], [6.566053, 5.997183, 21.730097], [8.024213, 8.419217, 22.417087], [6.566053, 1.274692, 0.333305], [8.024213, 3.696726, 1.020296], [6.566053, 6.105035, 1.798399], [8.024213, 8.536388, 2.378995], [6.566053, 2.250326, 3.049241], [8.024213, 4.684976, 3.870492], [6.566053, 7.039216, 4.559619], [8.024213, 0.733896, 5.098607], [8.024213, 6.579051, 16.989356], [6.566053, 2.227644, 15.759791], [8.024213, 4.598527, 15.063931], [6.566053, 7.06246, 14.569688], [8.024213, 0.665099, 13.858661], [6.566053, 3.07793, 13.030464], [8.024213, 5.591557, 12.386317], [6.566053, 8.031318, 11.790418], [8.024213, 1.662591, 10.959975], [6.566053, 4.102352, 10.364076], [8.024213, 6.615979, 9.719929], [6.566053, 9.02881, 8.891731], [8.024213, 2.631449, 8.180705], [6.566053, 5.095382, 7.686462], [8.024213, 7.466265, 6.990602], [6.566053, 3.114858, 5.761037]]}, "relaxed_by_dft_angstrom": {"symbols": ["Au", "Au", "Au", "Au", "Au", "Au", "Au", "Au", "Au", "Au", "Au", "Au", "Au", "Au", "Au", "Au", "Au", "Au", "Au", "Au", "Au", "Au", "Au", "Au", "Au", "Au", "Au", "Au", "Au", "Au", "Au", "Au", "Au", "Au", "Au", "Au", "Au", "Au", "Au", "Au", "Au", "Au", "Au", "Au", "Au", "Au", "Au", "Au", "Au", "Au", "Au", "Au", "Au", "Au", "Au", "Au", "Au", "Au", "Au", "Au", "Au", "Au", "Au", "Au", "Au", "Au", "Au", "Au", "Au", "Au", "Au", "Au", "Au", "Au", "Au", "Au", "Au", "Au", "Au", "Au", "Au", "Au", "Au", "Au", "Au", "Au", "Au", "Au", "Au", "Au", "Au", "Au", "Au", "Au", "Au", "Au"], "cell": [[8.748961, 0.0, 0.0], [0.0, 8.748961, 0.0], [0.0, 0.874896, 22.723757]], "positions": [[0.733412, 8.955521, 17.629233], [2.191572, 2.656861, 18.177018], [0.733412, 5.007063, 18.882518], [2.191572, 7.455437, 19.694462], [0.733412, 1.166417, 20.348328], [2.191572, 3.591299, 20.96301], [0.733412, 6.002419, 21.722182], [2.191572, 8.431066, 22.413244], [0.733412, 1.262843, 0.337149], [2.191572, 3.69149, 1.02821], [0.733412, 6.10261, 1.787383], [2.191572, 8.527492, 2.402065], [0.733412, 2.238472, 3.055931], [2.191572, 4.686846, 3.867875], [0.733412, 7.037048, 4.573375], [2.191572, 0.738388, 5.12116], [2.191572, 6.568374, 16.993431], [0.733412, 2.22723, 15.748321], [2.191572, 4.59751, 15.075037], [0.733412, 7.068918, 14.577137], [2.191572, 0.666951, 13.856788], [0.733412, 3.088457, 13.025806], [2.191572, 5.590352, 12.39871], [0.733412, 8.030089, 11.785881], [2.191572, 1.66382, 10.964511], [0.733412, 4.103557, 10.351683], [2.191572, 6.605452, 9.724587], [0.733412, 9.026958, 8.893605], [2.191572, 2.624991, 8.173255], [0.733412, 5.096399, 7.675355], [2.191572, 7.466679, 7.002071], [0.733412, 3.125535, 5.756962], [3.649732, 8.955521, 17.629233], [5.107893, 2.656861, 18.177018], [3.649732, 5.007063, 18.882518], [5.107893, 7.455437, 19.694462], [3.649732, 1.166417, 20.348328], [5.107893, 3.591299, 20.96301], [3.649732, 6.002419, 21.722182], [5.107893, 8.431066, 22.413244], [3.649732, 1.262843, 0.337149], [5.107893, 3.69149, 1.02821], [3.649732, 6.10261, 1.787383], [5.107893, 8.527492, 2.402065], [3.649732, 2.238472, 3.055931], [5.107893, 4.686846, 3.867875], [3.649732, 7.037048, 4.573375], [5.107893, 0.738388, 5.12116], [5.107893, 6.568374, 16.993431], [3.649732, 2.22723, 15.748321], [5.107893, 4.59751, 15.075037], [3.649732, 7.068918, 14.577137], [5.107893, 0.666951, 13.856788], [3.649732, 3.088457, 13.025806], [5.107893, 5.590352, 12.39871], [3.649732, 8.030089, 11.785881], [5.107893, 1.66382, 10.964511], [3.649732, 4.103557, 10.351683], [5.107893, 6.605452, 9.724587], [3.649732, 9.026958, 8.893605], [5.107893, 2.624991, 8.173255], [3.649732, 5.096399, 7.675355], [5.107893, 7.466679, 7.002071], [3.649732, 3.125535, 5.756962], [6.566053, 8.955521, 17.629233], [8.024213, 2.656861, 18.177018], [6.566053, 5.007063, 18.882518], [8.024213, 7.455437, 19.694462], [6.566053, 1.166417, 20.348328], [8.024213, 3.591299, 20.96301], [6.566053, 6.002419, 21.722182], [8.024213, 8.431066, 22.413244], [6.566053, 1.262843, 0.337149], [8.024213, 3.69149, 1.02821], [6.566053, 6.10261, 1.787383], [8.024213, 8.527492, 2.402065], [6.566053, 2.238472, 3.055931], [8.024213, 4.686846, 3.867875], [6.566053, 7.037048, 4.573375], [8.024213, 0.738388, 5.12116], [8.024213, 6.568374, 16.993431], [6.566053, 2.22723, 15.748321], [8.024213, 4.59751, 15.075037], [6.566053, 7.068918, 14.577137], [8.024213, 0.666951, 13.856788], [6.566053, 3.088457, 13.025806], [8.024213, 5.590352, 12.39871], [6.566053, 8.030089, 11.785881], [8.024213, 1.66382, 10.964511], [6.566053, 4.103557, 10.351683], [8.024213, 6.605452, 9.724587], [6.566053, 9.026958, 8.893605], [8.024213, 2.624991, 8.173255], [6.566053, 5.096399, 7.675355], [8.024213, 7.466679, 7.002071], [6.566053, 3.125535, 5.756962]]}}, {"cell": "Σ9(221) tilt boundary with one Te", "site": "in place of one Au, 0.1 Å from site 3, with like sites only 2.92 Å apart, 10 neighbours at 2.76–3.06 Å and the next at 3.66", "energy_from_the_grain_eV": -0.444, "k_mesh": [4, 4, 2], "energy_eV": -1257524.3298335539, "stress_GPa": [[1.061, -0.0, -0.0], [-0.0, 0.0957, -0.0233], [-0.0, -0.0233, -0.4256]], "total_site_moment_bohr_magnetons": 0.0, "start_made_by": "relaxation in the learned potential PET-OMat", "start_angstrom": {"symbols": ["Au", "Au", "Au", "Au", "Au", "Au", "Au", "Au", "Au", "Au", "Au", "Au", "Au", "Au", "Au", "Au", "Au", "Au", "Au", "Au", "Au", "Au", "Au", "Au", "Au", "Au", "Au", "Au", "Au", "Au", "Au", "Au", "Au", "Au", "Au", "Au", "Au", "Au", "Au", "Au", "Au", "Au", "Au", "Au", "Au", "Au", "Au", "Au", "Au", "Au", "Au", "Au", "Au", "Au", "Au", "Au", "Au", "Au", "Au", "Au", "Au", "Au", "Au", "Au", "Au", "Au", "Au", "Au", "Au", "Au", "Au", "Au", "Au", "Au", "Au", "Au", "Au", "Au", "Au", "Au", "Au", "Au", "Te", "Au", "Au", "Au", "Au", "Au", "Au", "Au", "Au", "Au", "Au", "Au", "Au", "Au"], "cell": [[8.748961, 0.0, 0.0], [0.0, 8.748961, 0.0], [0.0, 0.874896, 22.723757]], "positions": [[0.756545, 8.96685, 17.682785], [2.190772, 2.674889, 18.180681], [0.730403, 5.012396, 18.897578], [2.193907, 7.45058, 19.718332], [0.737851, 1.176293, 20.381437], [2.196218, 3.593592, 20.969528], [0.73607, 5.998226, 21.742012], [2.193161, 8.427266, 22.430943], [0.734999, 1.264955, 0.353767], [2.19408, 3.687328, 1.036344], [0.73531, 6.100538, 1.797852], [2.192651, 8.527317, 2.414594], [0.734898, 2.235206, 3.063521], [2.192961, 4.689071, 3.869153], [0.733286, 7.038145, 4.575034], [2.192967, 0.739557, 5.131967], [2.20193, 6.575459, 17.006261], [0.763371, 2.154022, 15.745574], [2.229738, 4.586222, 15.094043], [0.768848, 7.200483, 14.621196], [2.215578, 0.694002, 13.80229], [0.765842, 3.072765, 12.984879], [2.188621, 5.604519, 12.418876], [0.73376, 8.030221, 11.77093], [2.200322, 1.662712, 10.916408], [0.736865, 4.118156, 10.341646], [2.191525, 6.601282, 9.722293], [0.732139, 9.018076, 8.871947], [2.192087, 2.620288, 8.158499], [0.734176, 5.091097, 7.669431], [2.191566, 7.451829, 6.99543], [0.734332, 3.128009, 5.750679], [3.650677, 8.964295, 17.665409], [5.110581, 2.674889, 18.180681], [3.650677, 5.00979, 18.883225], [5.107446, 7.45058, 19.718332], [3.650677, 1.166945, 20.368489], [5.105135, 3.593592, 20.969528], [3.650677, 5.997719, 21.733883], [5.108192, 8.427266, 22.430943], [3.650677, 1.25952, 0.348043], [5.107273, 3.687328, 1.036344], [3.650677, 6.100861, 1.793551], [5.108702, 8.527317, 2.414594], [3.650677, 2.235985, 3.061041], [5.108392, 4.689071, 3.869153], [3.650677, 7.040297, 4.571292], [5.108386, 0.739557, 5.131967], [5.099423, 6.575459, 17.006261], [3.650677, 2.194554, 15.757485], [5.071615, 4.586222, 15.094043], [3.650677, 7.082222, 14.580194], [5.085775, 0.694002, 13.80229], [3.650677, 3.101665, 13.004621], [5.112732, 5.604519, 12.418876], [3.650677, 8.02596, 11.761971], [5.101031, 1.662712, 10.916408], [3.650677, 4.12076, 10.348696], [5.109828, 6.601282, 9.722293], [3.650677, 9.016477, 8.863052], [5.109266, 2.620288, 8.158499], [3.650677, 5.09048, 7.674627], [5.109788, 7.451829, 6.99543], [3.650677, 3.130904, 5.750591], [6.544808, 8.96685, 17.682785], [8.025157, 2.645929, 18.185789], [6.570951, 5.012396, 18.897578], [8.025157, 7.47044, 19.747126], [6.563502, 1.176293, 20.381437], [8.025157, 3.595875, 20.974565], [6.565283, 5.998226, 21.742012], [8.025157, 8.432447, 22.442984], [6.566354, 1.264955, 0.353767], [8.025157, 3.688389, 1.040084], [6.566043, 6.100538, 1.797852], [8.025157, 8.528155, 2.420727], [6.566455, 2.235206, 3.063521], [8.025157, 4.687135, 3.869798], [6.568067, 7.038145, 4.575034], [8.025157, 0.737018, 5.138131], [8.025157, 6.656399, 17.05859], [6.537982, 2.154022, 15.745574], [8.025157, 4.674619, 15.142251], [6.532505, 7.200483, 14.621196], [8.025157, 0.717397, 13.799116], [6.535511, 3.072765, 12.984879], [8.025157, 5.595116, 12.434418], [6.567593, 8.030221, 11.77093], [8.025157, 1.668817, 10.928615], [6.564488, 4.118156, 10.341646], [8.025157, 6.593585, 9.740456], [6.569214, 9.018076, 8.871947], [8.025157, 2.620263, 8.161435], [6.567177, 5.091097, 7.669431], [8.025157, 7.448965, 7.005553], [6.567021, 3.128009, 5.750679]]}, "relaxed_by_dft_angstrom": {"symbols": ["Au", "Au", "Au", "Au", "Au", "Au", "Au", "Au", "Au", "Au", "Au", "Au", "Au", "Au", "Au", "Au", "Au", "Au", "Au", "Au", "Au", "Au", "Au", "Au", "Au", "Au", "Au", "Au", "Au", "Au", "Au", "Au", "Au", "Au", "Au", "Au", "Au", "Au", "Au", "Au", "Au", "Au", "Au", "Au", "Au", "Au", "Au", "Au", "Au", "Au", "Au", "Au", "Au", "Au", "Au", "Au", "Au", "Au", "Au", "Au", "Au", "Au", "Au", "Au", "Au", "Au", "Au", "Au", "Au", "Au", "Au", "Au", "Au", "Au", "Au", "Au", "Au", "Au", "Au", "Au", "Au", "Au", "Te", "Au", "Au", "Au", "Au", "Au", "Au", "Au", "Au", "Au", "Au", "Au", "Au", "Au"], "cell": [[8.748961, 0.0, 0.0], [0.0, 8.748961, 0.0], [0.0, 0.874896, 22.723757]], "positions": [[0.757613, 8.964512, 17.693024], [2.194879, 2.665334, 18.201036], [0.729502, 5.010806, 18.891507], [2.194697, 7.442584, 19.715551], [0.73685, 1.170915, 20.387831], [2.194996, 3.596996, 20.973162], [0.736785, 5.998764, 21.747298], [2.193518, 8.427039, 22.431082], [0.735013, 1.272414, 0.351085], [2.194165, 3.694379, 1.042482], [0.734528, 6.106718, 1.802696], [2.193401, 8.531466, 2.407331], [0.734821, 2.237236, 3.063852], [2.191902, 4.686496, 3.876737], [0.732903, 7.037071, 4.574562], [2.191855, 0.731981, 5.129955], [2.204437, 6.570198, 16.997065], [0.771272, 2.148404, 15.757071], [2.232202, 4.593665, 15.070497], [0.777394, 7.211544, 14.6095], [2.218397, 0.704761, 13.80016], [0.765471, 3.076297, 12.988566], [2.192799, 5.609531, 12.40118], [0.730786, 8.029293, 11.772104], [2.197907, 1.66608, 10.920802], [0.735626, 4.111542, 10.340562], [2.190883, 6.600311, 9.716163], [0.730715, 9.015774, 8.880918], [2.192533, 2.616188, 8.157649], [0.733783, 5.086419, 7.669053], [2.191491, 7.454148, 6.997233], [0.732073, 3.118627, 5.751994], [3.650677, 8.960734, 17.666477], [5.106474, 2.665334, 18.201036], [3.650677, 5.010745, 18.890217], [5.106656, 7.442584, 19.715551], [3.650677, 1.159019, 20.376774], [5.106358, 3.596996, 20.973162], [3.650677, 6.001354, 21.742885], [5.107835, 8.427039, 22.431082], [3.650677, 1.268903, 0.34485], [5.107189, 3.694379, 1.042482], [3.650677, 6.104287, 1.80427], [5.107952, 8.531466, 2.407331], [3.650677, 2.233443, 3.061557], [5.109451, 4.686496, 3.876737], [3.650677, 7.034489, 4.573303], [5.109498, 0.731981, 5.129955], [5.096916, 6.570198, 16.997065], [3.650677, 2.210147, 15.768725], [5.069151, 4.593665, 15.070497], [3.650677, 7.093147, 14.571123], [5.082956, 0.704761, 13.80016], [3.650677, 3.106043, 13.003162], [5.108555, 5.609531, 12.40118], [3.650677, 8.031074, 11.754737], [5.103446, 1.66608, 10.920802], [3.650677, 4.118805, 10.343301], [5.110471, 6.600311, 9.716163], [3.650677, 9.016936, 8.871497], [5.108821, 2.616188, 8.157649], [3.650677, 5.086997, 7.667841], [5.109862, 7.454148, 6.997233], [3.650677, 3.114897, 5.751045], [6.543741, 8.964512, 17.693024], [8.025157, 2.643986, 18.189156], [6.571851, 5.010806, 18.891507], [8.025157, 7.455996, 19.744423], [6.564503, 1.170915, 20.387831], [8.025157, 3.597976, 20.972638], [6.564569, 5.998764, 21.747298], [8.025157, 8.430245, 22.439192], [6.56634, 1.272414, 0.351085], [8.025157, 3.694955, 1.041475], [6.566825, 6.106718, 1.802696], [8.025157, 8.535112, 2.411063], [6.566532, 2.237236, 3.063852], [8.025157, 4.686699, 3.872979], [6.56845, 7.037071, 4.574562], [8.025157, 0.728673, 5.135075], [8.025157, 6.672473, 17.043122], [6.530082, 2.148404, 15.757071], [8.025157, 4.668994, 15.140139], [6.523959, 7.211544, 14.6095], [8.025157, 0.72007, 13.805432], [6.535882, 3.076297, 12.988566], [8.025157, 5.596231, 12.423514], [6.570568, 8.029293, 11.772104], [8.025157, 1.67362, 10.935248], [6.565727, 4.111542, 10.340562], [8.025157, 6.589297, 9.739092], [6.570638, 9.015774, 8.880918], [8.025157, 2.612822, 8.158425], [6.56757, 5.086419, 7.669053], [8.025157, 7.448534, 7.00548], [6.56928, 3.118627, 5.751994]]}}, {"cell": "Σ9(221) tilt boundary with one Te", "site": "in place of one Au, 0.8 Å from site 4, with like sites only 2.92 Å apart, 7 neighbours at 2.81–3.04 Å and the next at 3.37", "energy_from_the_grain_eV": -0.404, "k_mesh": [4, 4, 2], "energy_eV": -1257524.2740400613, "stress_GPa": [[0.9187, -0.0, -0.0], [-0.0, 0.0185, 0.1504], [-0.0, 0.1504, -0.7102]], "total_site_moment_bohr_magnetons": 0.0, "start_made_by": "relaxation in the learned potential PET-OMat", "start_angstrom": {"symbols": ["Au", "Au", "Au", "Au", "Au", "Au", "Au", "Au", "Au", "Au", "Au", "Au", "Au", "Au", "Au", "Au", "Au", "Au", "Au", "Au", "Au", "Au", "Au", "Au", "Au", "Au", "Au", "Au", "Te", "Au", "Au", "Au", "Au", "Au", "Au", "Au", "Au", "Au", "Au", "Au", "Au", "Au", "Au", "Au", "Au", "Au", "Au", "Au", "Au", "Au", "Au", "Au", "Au", "Au", "Au", "Au", "Au", "Au", "Au", "Au", "Au", "Au", "Au", "Au", "Au", "Au", "Au", "Au", "Au", "Au", "Au", "Au", "Au", "Au", "Au", "Au", "Au", "Au", "Au", "Au", "Au", "Au", "Au", "Au", "Au", "Au", "Au", "Au", "Au", "Au", "Au", "Au", "Au", "Au", "Au", "Au"], "cell": [[8.748961, 0.0, 0.0], [0.0, 8.748961, 0.0], [0.0, 0.874896, 22.723757]], "positions": [[0.735338, 8.960902, 17.64772], [2.192516, 2.673714, 18.180231], [0.734582, 5.021886, 18.889555], [2.192516, 7.480193, 19.70585], [0.735438, 1.200204, 20.346352], [2.192516, 3.623453, 20.964922], [0.735437, 6.042059, 21.713417], [2.192516, 8.493233, 22.421136], [0.737142, 1.29928, 0.333898], [2.192516, 3.736915, 1.01016], [0.737698, 6.175876, 1.747194], [2.192516, 8.589326, 2.457461], [0.734298, 2.277533, 3.029808], [2.192516, 4.772057, 3.793714], [0.725798, 7.094158, 4.566754], [2.192516, 0.778269, 5.179824], [2.192516, 6.581168, 17.005975], [0.729087, 2.213308, 15.76599], [2.192516, 4.577468, 15.128927], [0.730058, 7.039684, 14.589399], [2.192516, 0.630195, 13.916152], [0.730669, 3.062665, 13.064465], [2.192516, 5.533718, 12.450837], [0.73589, 7.977364, 11.827235], [2.192516, 1.607159, 11.035368], [0.745344, 4.028131, 10.38326], [2.192516, 6.479661, 9.771774], [0.696988, 8.866751, 9.020522], [2.192516, 2.121504, 7.67082], [0.717252, 5.071369, 7.732961], [2.192516, 7.373185, 7.004583], [0.646461, 3.308131, 5.638219], [3.649694, 8.960902, 17.64772], [5.108986, 2.670576, 18.185457], [3.650451, 5.021886, 18.889555], [5.108389, 7.479993, 19.699929], [3.649594, 1.200204, 20.346352], [5.109912, 3.621497, 20.966672], [3.649595, 6.042059, 21.713417], [5.107961, 8.484258, 22.405595], [3.647891, 1.29928, 0.333898], [5.111329, 3.734398, 1.005983], [3.647334, 6.175876, 1.747194], [5.106976, 8.585141, 2.414641], [3.650734, 2.277533, 3.029808], [5.131933, 4.77525, 3.782029], [3.659234, 7.094158, 4.566754], [5.110015, 0.797072, 5.143743], [5.106558, 6.577357, 17.008749], [3.655946, 2.213308, 15.76599], [5.109929, 4.584611, 15.119316], [3.654975, 7.039684, 14.589399], [5.109379, 0.648416, 13.877271], [3.654363, 3.062665, 13.064465], [5.118891, 5.557161, 12.445751], [3.649143, 7.977364, 11.827235], [5.110506, 1.637682, 10.986646], [3.639689, 4.028131, 10.38326], [5.131297, 6.53162, 9.766988], [3.688044, 8.866751, 9.020522], [5.121408, 2.612937, 8.182069], [3.667781, 5.071369, 7.732961], [5.114571, 7.4695, 6.993874], [3.738572, 3.308131, 5.638219], [6.566997, 8.961013, 17.644053], [8.025008, 2.670576, 18.185457], [6.566997, 5.020857, 18.887125], [8.025605, 7.479993, 19.699929], [6.566997, 1.200383, 20.34818], [8.024082, 3.621497, 20.966672], [6.566997, 6.042388, 21.708562], [8.026033, 8.484258, 22.405595], [6.566997, 1.300322, 0.341167], [8.022665, 3.734398, 1.005983], [6.566997, 6.178717, 1.746553], [8.027017, 8.585141, 2.414641], [6.566997, 2.285815, 3.050476], [8.002061, 4.77525, 3.782029], [6.566997, 7.112487, 4.56628], [8.023978, 0.797072, 5.143743], [8.027435, 6.577357, 17.008749], [6.566997, 2.215899, 15.763245], [8.024065, 4.584611, 15.119316], [6.566997, 7.0642, 14.606069], [8.024615, 0.648416, 13.877271], [6.566997, 3.070233, 13.054234], [8.015102, 5.557161, 12.445751], [6.566997, 8.007641, 11.807422], [8.023488, 1.637682, 10.986646], [6.566997, 4.068544, 10.374885], [8.002697, 6.53162, 9.766988], [6.566997, 9.004933, 8.903293], [8.012586, 2.612937, 8.182069], [6.566997, 5.099374, 7.688333], [8.019423, 7.4695, 6.993874], [6.566997, 3.184106, 5.737077]]}, "relaxed_by_dft_angstrom": {"symbols": ["Au", "Au", "Au", "Au", "Au", "Au", "Au", "Au", "Au", "Au", "Au", "Au", "Au", "Au", "Au", "Au", "Au", "Au", "Au", "Au", "Au", "Au", "Au", "Au", "Au", "Au", "Au", "Au", "Te", "Au", "Au", "Au", "Au", "Au", "Au", "Au", "Au", "Au", "Au", "Au", "Au", "Au", "Au", "Au", "Au", "Au", "Au", "Au", "Au", "Au", "Au", "Au", "Au", "Au", "Au", "Au", "Au", "Au", "Au", "Au", "Au", "Au", "Au", "Au", "Au", "Au", "Au", "Au", "Au", "Au", "Au", "Au", "Au", "Au", "Au", "Au", "Au", "Au", "Au", "Au", "Au", "Au", "Au", "Au", "Au", "Au", "Au", "Au", "Au", "Au", "Au", "Au", "Au", "Au", "Au", "Au"], "cell": [[8.748961, 0.0, 0.0], [0.0, 8.748961, 0.0], [0.0, 0.874896, 22.723757]], "positions": [[0.735397, 8.966374, 17.64853], [2.192516, 2.678402, 18.184739], [0.734093, 5.024462, 18.891427], [2.192516, 7.480934, 19.707798], [0.735746, 1.198941, 20.348967], [2.192516, 3.622513, 20.966698], [0.733818, 6.038034, 21.715157], [2.192516, 8.48656, 22.418066], [0.736819, 1.305852, 0.332595], [2.192516, 3.737582, 1.015583], [0.738476, 6.167433, 1.74613], [2.192516, 8.584361, 2.437069], [0.735521, 2.283837, 3.03851], [2.192516, 4.759266, 3.812499], [0.720471, 7.082438, 4.553276], [2.192516, 0.752526, 5.132885], [2.192516, 6.584497, 17.010477], [0.728804, 2.219962, 15.7688], [2.192516, 4.582532, 15.125426], [0.729195, 7.035689, 14.591516], [2.192516, 0.628846, 13.924441], [0.735054, 3.056298, 13.064795], [2.192516, 5.539224, 12.450357], [0.739542, 7.983946, 11.833265], [2.192516, 1.614649, 11.025284], [0.750336, 4.0341, 10.394589], [2.192516, 6.496824, 9.77301], [0.68403, 8.862345, 9.030528], [2.192516, 2.051813, 7.623329], [0.718798, 5.082528, 7.752323], [2.192516, 7.366008, 6.992361], [0.625522, 3.317556, 5.657493], [3.649635, 8.966374, 17.64853], [5.10791, 2.676405, 18.183796], [3.65094, 5.024462, 18.891427], [5.107667, 7.481248, 19.698536], [3.649287, 1.198941, 20.348967], [5.110626, 3.622678, 20.962991], [3.651214, 6.038034, 21.715157], [5.107588, 8.482898, 22.397097], [3.648213, 1.305852, 0.332595], [5.112838, 3.733386, 1.006467], [3.646556, 6.167433, 1.74613], [5.104413, 8.584774, 2.397658], [3.649511, 2.283837, 3.03851], [5.137968, 4.7731, 3.779532], [3.664562, 7.082438, 4.553276], [5.10826, 0.788842, 5.126198], [5.103955, 6.58308, 17.009456], [3.656229, 2.219962, 15.7688], [5.113334, 4.586348, 15.117408], [3.655838, 7.035689, 14.591516], [5.107832, 0.645524, 13.880587], [3.649979, 3.056298, 13.064795], [5.117805, 5.556642, 12.444947], [3.645491, 7.983946, 11.833265], [5.109478, 1.637737, 10.989266], [3.634696, 4.0341, 10.394589], [5.134053, 6.538202, 9.771861], [3.701003, 8.862345, 9.030528], [5.123232, 2.628847, 8.20145], [3.666234, 5.082528, 7.752323], [5.119997, 7.469141, 6.987482], [3.759511, 3.317556, 5.657493], [6.566997, 8.964621, 17.645984], [8.026083, 2.676405, 18.183796], [6.566997, 5.02589, 18.885371], [8.026327, 7.481248, 19.698536], [6.566997, 1.20522, 20.345156], [8.023367, 3.622678, 20.962991], [6.566997, 6.041596, 21.708752], [8.026406, 8.482898, 22.397097], [6.566997, 1.303877, 0.339484], [8.021155, 3.733386, 1.006467], [6.566997, 6.177475, 1.737233], [8.029581, 8.584774, 2.397658], [6.566997, 2.285756, 3.05024], [7.996026, 4.7731, 3.779532], [6.566997, 7.117224, 4.552146], [8.025733, 0.788842, 5.126198], [8.030038, 6.58308, 17.009456], [6.566997, 2.214505, 15.763565], [8.020659, 4.586348, 15.117408], [6.566997, 7.065773, 14.610463], [8.026162, 0.645524, 13.880587], [6.566997, 3.062861, 13.055026], [8.016189, 5.556642, 12.444947], [6.566997, 8.005437, 11.817316], [8.024515, 1.637737, 10.989266], [6.566997, 4.068208, 10.38739], [7.99994, 6.538202, 9.771861], [6.566997, 9.012407, 8.899652], [8.010762, 2.628847, 8.20145], [6.566997, 5.098074, 7.698478], [8.013997, 7.469141, 6.987482], [6.566997, 3.16892, 5.746065]]}}, {"cell": "Σ9(221) tilt boundary with one Te", "site": "in place of one Au, 0.1 Å from site 1, with like sites only 2.92 Å apart, 10 neighbours at 2.79–3.06 Å and the next at 3.97", "energy_from_the_grain_eV": -0.36, "k_mesh": [4, 4, 2], "energy_eV": -1257524.2209728148, "stress_GPa": [[1.0433, -0.0, -0.0], [-0.0, 0.1981, 0.0366], [-0.0, 0.0366, -0.8357]], "total_site_moment_bohr_magnetons": 0.0, "start_made_by": "relaxation in the learned potential PET-OMat", "start_angstrom": {"symbols": ["Au", "Au", "Au", "Au", "Au", "Au", "Au", "Au", "Au", "Au", "Au", "Au", "Au", "Au", "Au", "Au", "Au", "Au", "Au", "Au", "Au", "Au", "Au", "Au", "Au", "Au", "Au", "Au", "Au", "Au", "Te", "Au", "Au", "Au", "Au", "Au", "Au", "Au", "Au", "Au", "Au", "Au", "Au", "Au", "Au", "Au", "Au", "Au", "Au", "Au", "Au", "Au", "Au", "Au", "Au", "Au", "Au", "Au", "Au", "Au", "Au", "Au", "Au", "Au", "Au", "Au", "Au", "Au", "Au", "Au", "Au", "Au", "Au", "Au", "Au", "Au", "Au", "Au", "Au", "Au", "Au", "Au", "Au", "Au", "Au", "Au", "Au", "Au", "Au", "Au", "Au", "Au", "Au", "Au", "Au", "Au"], "cell": [[8.748961, 0.0, 0.0], [0.0, 8.748961, 0.0], [0.0, 0.874896, 22.723757]], "positions": [[0.732453, 8.951243, 17.63724], [2.192516, 2.659972, 18.175031], [0.732306, 5.008026, 18.881596], [2.192516, 7.457501, 19.692678], [0.732319, 1.177667, 20.33721], [2.192516, 3.601123, 20.949266], [0.732915, 6.008296, 21.710919], [2.192516, 8.443244, 22.378369], [0.731452, 1.289929, 0.313923], [2.192516, 3.700793, 1.014765], [0.732065, 6.104434, 1.74386], [2.192516, 8.5516, 2.324891], [0.722221, 2.281462, 3.041628], [2.192516, 4.721885, 3.867982], [0.697131, 7.085933, 4.452584], [2.192516, 0.790546, 4.999828], [2.192516, 6.575481, 17.00679], [0.729145, 2.213599, 15.763678], [2.192516, 4.577654, 15.136047], [0.732688, 7.055217, 14.596531], [2.192516, 0.652056, 13.89023], [0.72961, 3.078171, 13.062872], [2.192516, 5.55234, 12.478883], [0.729604, 8.015129, 11.825702], [2.192516, 1.656815, 11.025898], [0.72903, 4.075079, 10.389274], [2.192516, 6.541892, 9.837664], [0.717498, 9.020699, 8.983384], [2.192516, 2.618682, 8.206816], [0.718207, 5.081444, 7.723937], [2.192516, 7.54244, 6.973076], [0.744174, 3.14818, 5.769259], [3.652579, 8.951243, 17.63724], [5.1105, 2.65636, 18.182925], [3.652727, 5.008026, 18.881596], [5.110401, 7.457451, 19.696084], [3.652714, 1.177667, 20.33721], [5.112791, 3.602138, 20.957448], [3.652117, 6.008296, 21.710919], [5.109368, 8.44905, 22.400858], [3.653581, 1.289929, 0.313923], [5.113134, 3.710171, 1.019865], [3.652968, 6.104434, 1.74386], [5.112696, 8.571577, 2.374433], [3.662812, 2.281462, 3.041628], [5.109817, 4.702652, 3.870541], [3.687901, 7.085933, 4.452584], [5.116725, 0.76633, 5.122966], [5.11097, 6.568535, 17.0014], [3.655888, 2.213599, 15.763678], [5.110757, 4.586643, 15.101112], [3.652345, 7.055217, 14.596531], [5.112286, 0.65369, 13.879971], [3.655422, 3.078171, 13.062872], [5.11063, 5.577369, 12.42147], [3.655429, 8.015129, 11.825702], [5.119095, 1.661273, 10.994929], [3.656003, 4.075079, 10.389274], [5.110826, 6.597039, 9.74255], [3.667534, 9.020699, 8.983384], [5.107844, 2.599851, 8.170879], [3.666825, 5.081444, 7.723937], [5.148266, 7.454203, 6.982315], [3.640859, 3.14818, 5.769259], [6.566997, 8.95156, 17.635247], [8.023494, 2.65636, 18.182925], [6.566997, 5.008918, 18.883412], [8.023592, 7.457451, 19.696084], [6.566997, 1.173078, 20.344839], [8.021203, 3.602138, 20.957448], [6.566997, 6.016172, 21.722359], [8.024625, 8.44905, 22.400858], [6.566997, 1.285917, 0.327868], [8.02086, 3.710171, 1.019865], [6.566997, 6.126406, 1.776452], [8.021298, 8.571577, 2.374433], [6.566997, 2.27279, 3.056269], [8.024177, 4.702652, 3.870541], [6.566997, 7.066313, 4.534494], [8.017268, 0.76633, 5.122966], [8.023024, 6.568535, 17.0014], [6.566997, 2.218026, 15.760536], [8.023237, 4.586643, 15.101112], [6.566997, 7.051978, 14.583928], [8.021708, 0.65369, 13.879971], [6.566997, 3.080908, 13.046282], [8.023363, 5.577369, 12.42147], [6.566997, 8.019598, 11.800546], [8.014898, 1.661273, 10.994929], [6.566997, 4.096765, 10.371332], [8.023168, 6.597039, 9.74255], [6.566997, 9.020192, 8.906399], [8.02615, 2.599851, 8.170879], [6.566997, 5.081008, 7.709066], [7.985728, 7.454203, 6.982315], [6.566997, 3.150353, 5.763689]]}, "relaxed_by_dft_angstrom": {"symbols": ["Au", "Au", "Au", "Au", "Au", "Au", "Au", "Au", "Au", "Au", "Au", "Au", "Au", "Au", "Au", "Au", "Au", "Au", "Au", "Au", "Au", "Au", "Au", "Au", "Au", "Au", "Au", "Au", "Au", "Au", "Te", "Au", "Au", "Au", "Au", "Au", "Au", "Au", "Au", "Au", "Au", "Au", "Au", "Au", "Au", "Au", "Au", "Au", "Au", "Au", "Au", "Au", "Au", "Au", "Au", "Au", "Au", "Au", "Au", "Au", "Au", "Au", "Au", "Au", "Au", "Au", "Au", "Au", "Au", "Au", "Au", "Au", "Au", "Au", "Au", "Au", "Au", "Au", "Au", "Au", "Au", "Au", "Au", "Au", "Au", "Au", "Au", "Au", "Au", "Au", "Au", "Au", "Au", "Au", "Au", "Au"], "cell": [[8.748961, 0.0, 0.0], [0.0, 8.748961, 0.0], [0.0, 0.874896, 22.723757]], "positions": [[0.733714, 8.955838, 17.638922], [2.192516, 2.665156, 18.176972], [0.732265, 5.0121, 18.883961], [2.192516, 7.457144, 19.692321], [0.733233, 1.175008, 20.341616], [2.192516, 3.602953, 20.947265], [0.734496, 6.008763, 21.715131], [2.192516, 8.443059, 22.382356], [0.732794, 1.292513, 0.311025], [2.192516, 3.70292, 1.018926], [0.73578, 6.107918, 1.750653], [2.192516, 8.559053, 2.325388], [0.723595, 2.280669, 3.043179], [2.192516, 4.72572, 3.879891], [0.680248, 7.081925, 4.437861], [2.192516, 0.795543, 5.002415], [2.192516, 6.576354, 17.006717], [0.727505, 2.217578, 15.766424], [2.192516, 4.579295, 15.129576], [0.733436, 7.052119, 14.594411], [2.192516, 0.652507, 13.897385], [0.731006, 3.075887, 13.064911], [2.192516, 5.553797, 12.468889], [0.735751, 8.018393, 11.827823], [2.192516, 1.659257, 11.015716], [0.725485, 4.075737, 10.396114], [2.192516, 6.551702, 9.831227], [0.718426, 9.01598, 8.974347], [2.192516, 2.613046, 8.204283], [0.716706, 5.074594, 7.744626], [2.192516, 7.530283, 6.931009], [0.738517, 3.147052, 5.774222], [3.651318, 8.955838, 17.638922], [5.109978, 2.660524, 18.186048], [3.652768, 5.0121, 18.883961], [5.109947, 7.459702, 19.695269], [3.651799, 1.175008, 20.341616], [5.11229, 3.604153, 20.953497], [3.650537, 6.008763, 21.715131], [5.109175, 8.442144, 22.398685], [3.652238, 1.292513, 0.311025], [5.111801, 3.708975, 1.01609], [3.649252, 6.107918, 1.750653], [5.114833, 8.572333, 2.360186], [3.661438, 2.280669, 3.043179], [5.110303, 4.691458, 3.866206], [3.704784, 7.081925, 4.437861], [5.117597, 0.763801, 5.11156], [5.109614, 6.577922, 17.00341], [3.657528, 2.217578, 15.766424], [5.111954, 4.592566, 15.101345], [3.651597, 7.052119, 14.594411], [5.111634, 0.652258, 13.881776], [3.654027, 3.075887, 13.064911], [5.109719, 5.579681, 12.420334], [3.649282, 8.018393, 11.827823], [5.116228, 1.653679, 11.000847], [3.659548, 4.075737, 10.396114], [5.110631, 6.603549, 9.742554], [3.666607, 9.01598, 8.974347], [5.110288, 2.598002, 8.182874], [3.668327, 5.074594, 7.744626], [5.157334, 7.454283, 6.9765], [3.646516, 3.147052, 5.774222], [6.566997, 8.958116, 17.632132], [8.024016, 2.660524, 18.186048], [6.566997, 5.01395, 18.88146], [8.024047, 7.459702, 19.695269], [6.566997, 1.173166, 20.346671], [8.021704, 3.604153, 20.953497], [6.566997, 6.013131, 21.722032], [8.024818, 8.442144, 22.398685], [6.566997, 1.286367, 0.319762], [8.022193, 3.708975, 1.01609], [6.566997, 6.120412, 1.776759], [8.01916, 8.572333, 2.360186], [6.566997, 2.273344, 3.052098], [8.02369, 4.691458, 3.866206], [6.566997, 7.060296, 4.524619], [8.016397, 0.763801, 5.11156], [8.024379, 6.577922, 17.00341], [6.566997, 2.227611, 15.761613], [8.022039, 4.592566, 15.101345], [6.566997, 7.053372, 14.587662], [8.022359, 0.652258, 13.881776], [6.566997, 3.081852, 13.049563], [8.024274, 5.579681, 12.420334], [6.566997, 8.012425, 11.808679], [8.017766, 1.653679, 11.000847], [6.566997, 4.095484, 10.383041], [8.023362, 6.603549, 9.742554], [6.566997, 9.020068, 8.917966], [8.023706, 2.598002, 8.182874], [6.566997, 5.071601, 7.71995], [7.97666, 7.454283, 6.9765], [6.566997, 3.138497, 5.768458]]}}, {"cell": "clean Σ11(113) tilt boundary", "k_mesh": [4, 4, 2], "energy_eV": -1263695.1050534805, "stress_GPa": [[1.6013, 0.0228, -0.0602], [0.0228, 1.009, -0.0839], [-0.0602, -0.0839, 0.1366]], "total_site_moment_bohr_magnetons": 0.0, "start_made_by": "relaxation in the learned potential PET-OMat", "start_angstrom": {"symbols": ["Au", "Au", "Au", "Au", "Au", "Au", "Au", "Au", "Au", "Au", "Au", "Au", "Au", "Au", "Au", "Au", "Au", "Au", "Au", "Au", "Au", "Au", "Au", "Au", "Au", "Au", "Au", "Au", "Au", "Au", "Au", "Au", "Au", "Au", "Au", "Au", "Au", "Au", "Au", "Au", "Au", "Au", "Au", "Au", "Au", "Au", "Au", "Au", "Au", "Au", "Au", "Au", "Au", "Au", "Au", "Au", "Au", "Au", "Au", "Au", "Au", "Au", "Au", "Au", "Au", "Au", "Au", "Au", "Au", "Au", "Au", "Au", "Au", "Au", "Au", "Au", "Au", "Au", "Au", "Au", "Au", "Au", "Au", "Au", "Au", "Au", "Au", "Au", "Au", "Au", "Au", "Au", "Au", "Au", "Au", "Au"], "cell": [[8.748961, 0.0, -0.0], [0.0, 9.672341, 0.0], [-1.45816, 0.322411, 20.203903]], "positions": [[1.474496, 0.889188, 15.903014], [1.472455, 3.501271, 17.052538], [0.012107, 1.27836, 18.371809], [0.009896, 3.880504, 19.562474], [2.925532, 1.340649, 0.649553], [2.923322, 3.942793, 1.840217], [1.462973, 1.719882, 3.159488], [1.460933, 4.331966, 4.309012], [0.013176, 3.117841, 14.535569], [1.46879, 0.89803, 13.159774], [1.469209, 3.515287, 12.022887], [0.009664, 1.307419, 10.686783], [2.925765, 3.913735, 9.525243], [1.46622, 1.705866, 8.18914], [1.466639, 4.323123, 7.052253], [2.922253, 2.103312, 5.676458], [2.932656, 5.725358, 15.903014], [2.930615, 8.337442, 17.052538], [1.470267, 6.114531, 18.371809], [1.468057, 8.716675, 19.562474], [4.383692, 6.17682, 0.649553], [4.381482, 8.778964, 1.840217], [2.921134, 6.556053, 3.159488], [2.919093, 9.168136, 4.309012], [1.471336, 7.954012, 14.535569], [2.92695, 5.734201, 13.159774], [2.927369, 8.351458, 12.022887], [1.467824, 6.143589, 10.686783], [4.383925, 8.749905, 9.525243], [2.92438, 6.542037, 8.18914], [2.924799, 9.159294, 7.052253], [4.380413, 6.939483, 5.676458], [4.390816, 0.889188, 15.903014], [4.388776, 3.501271, 17.052538], [2.928428, 1.27836, 18.371809], [2.926217, 3.880504, 19.562474], [5.841853, 1.340649, 0.649553], [5.839642, 3.942793, 1.840217], [4.379294, 1.719882, 3.159488], [4.377253, 4.331966, 4.309012], [2.929496, 3.117841, 14.535569], [4.38511, 0.89803, 13.159774], [4.385529, 3.515287, 12.022887], [2.925984, 1.307419, 10.686783], [5.842086, 3.913735, 9.525243], [4.382541, 1.705866, 8.18914], [4.382959, 4.323123, 7.052253], [5.838574, 2.103312, 5.676458], [5.848977, 5.725358, 15.903014], [5.846936, 8.337442, 17.052538], [4.386588, 6.114531, 18.371809], [4.384377, 8.716675, 19.562474], [7.300013, 6.17682, 0.649553], [7.297802, 8.778964, 1.840217], [5.837454, 6.556053, 3.159488], [5.835413, 9.168136, 4.309012], [4.387656, 7.954012, 14.535569], [5.84327, 5.734201, 13.159774], [5.843689, 8.351458, 12.022887], [4.384144, 6.143589, 10.686783], [7.300246, 8.749905, 9.525243], [5.840701, 6.542037, 8.18914], [5.84112, 9.159294, 7.052253], [7.296734, 6.939483, 5.676458], [7.307137, 0.889188, 15.903014], [7.305096, 3.501271, 17.052538], [5.844748, 1.27836, 18.371809], [5.842537, 3.880504, 19.562474], [0.009212, 1.340649, 0.649553], [0.007001, 3.942793, 1.840217], [7.295614, 1.719882, 3.159488], [7.293574, 4.331966, 4.309012], [5.845817, 3.117841, 14.535569], [7.301431, 0.89803, 13.159774], [7.30185, 3.515287, 12.022887], [5.842305, 1.307419, 10.686783], [0.009445, 3.913735, 9.525243], [7.298861, 1.705866, 8.18914], [7.29928, 4.323123, 7.052253], [0.005933, 2.103312, 5.676458], [0.016336, 5.725358, 15.903014], [0.014295, 8.337442, 17.052538], [7.302908, 6.114531, 18.371809], [7.300698, 8.716675, 19.562474], [1.467372, 6.17682, 0.649553], [1.465161, 8.778964, 1.840217], [0.004813, 6.556053, 3.159488], [0.002772, 9.168136, 4.309012], [7.303977, 7.954012, 14.535569], [0.010629, 5.734201, 13.159774], [0.011048, 8.351458, 12.022887], [7.300465, 6.143589, 10.686783], [1.467605, 8.749905, 9.525243], [0.00806, 6.542037, 8.18914], [0.008479, 9.159294, 7.052253], [1.464093, 6.939483, 5.676458]]}, "relaxed_by_dft_angstrom": {"symbols": ["Au", "Au", "Au", "Au", "Au", "Au", "Au", "Au", "Au", "Au", "Au", "Au", "Au", "Au", "Au", "Au", "Au", "Au", "Au", "Au", "Au", "Au", "Au", "Au", "Au", "Au", "Au", "Au", "Au", "Au", "Au", "Au", "Au", "Au", "Au", "Au", "Au", "Au", "Au", "Au", "Au", "Au", "Au", "Au", "Au", "Au", "Au", "Au", "Au", "Au", "Au", "Au", "Au", "Au", "Au", "Au", "Au", "Au", "Au", "Au", "Au", "Au", "Au", "Au", "Au", "Au", "Au", "Au", "Au", "Au", "Au", "Au", "Au", "Au", "Au", "Au", "Au", "Au", "Au", "Au", "Au", "Au", "Au", "Au", "Au", "Au", "Au", "Au", "Au", "Au", "Au", "Au", "Au", "Au", "Au", "Au"], "cell": [[8.748961, 0.0, 0.0], [0.0, 9.672341, 0.0], [-1.45816, 0.322411, 20.203903]], "positions": [[1.462733, 0.82337, 15.901835], [1.465332, 3.448402, 17.048125], [0.008065, 1.247848, 18.374719], [0.009498, 3.867455, 19.557189], [2.92593, 1.353698, 0.654838], [2.927363, 3.973306, 1.837307], [1.470097, 1.772751, 3.163901], [1.472696, 4.397784, 4.310191], [0.010022, 3.039723, 14.536268], [1.473554, 0.843399, 13.15572], [1.470501, 3.47619, 12.028495], [0.010741, 1.298794, 10.679949], [2.924688, 3.92236, 9.532078], [1.464928, 1.744964, 8.183531], [1.461875, 4.377754, 7.056307], [2.925407, 2.181431, 5.675758], [2.920893, 5.65954, 15.901835], [2.923492, 8.284573, 17.048125], [1.466226, 6.084018, 18.374719], [1.467659, 8.703626, 19.557189], [4.384091, 6.189869, 0.654838], [4.385524, 8.809476, 1.837307], [2.928257, 6.608922, 3.163901], [2.930856, 9.233954, 4.310191], [1.468182, 7.875893, 14.536268], [2.931714, 5.67957, 13.15572], [2.928662, 8.31236, 12.028495], [1.468901, 6.134964, 10.679949], [4.382848, 8.75853, 9.532078], [2.923088, 6.581134, 8.183531], [2.920035, 9.213925, 7.056307], [4.383567, 7.017601, 5.675758], [4.379053, 0.82337, 15.901835], [4.381652, 3.448402, 17.048125], [2.924386, 1.247848, 18.374719], [2.925819, 3.867455, 19.557189], [5.842251, 1.353698, 0.654838], [5.843684, 3.973306, 1.837307], [4.386417, 1.772751, 3.163901], [4.389017, 4.397784, 4.310191], [2.926343, 3.039723, 14.536268], [4.389874, 0.843399, 13.15572], [4.386822, 3.47619, 12.028495], [2.927061, 1.298794, 10.679949], [5.841008, 3.92236, 9.532078], [4.381248, 1.744964, 8.183531], [4.378195, 4.377754, 7.056307], [5.841727, 2.181431, 5.675758], [5.837213, 5.65954, 15.901835], [5.839812, 8.284573, 17.048125], [4.382546, 6.084018, 18.374719], [4.383979, 8.703626, 19.557189], [7.300411, 6.189869, 0.654838], [7.301844, 8.809476, 1.837307], [5.844578, 6.608922, 3.163901], [5.847177, 9.233954, 4.310191], [4.384503, 7.875893, 14.536268], [5.848035, 5.67957, 13.15572], [5.844982, 8.31236, 12.028495], [4.385221, 6.134964, 10.679949], [7.299168, 8.75853, 9.532078], [5.839408, 6.581134, 8.183531], [5.836355, 9.213925, 7.056307], [7.299887, 7.017601, 5.675758], [7.295373, 0.82337, 15.901835], [7.297973, 3.448402, 17.048125], [5.840706, 1.247848, 18.374719], [5.842139, 3.867455, 19.557189], [0.00961, 1.353698, 0.654838], [0.011043, 3.973306, 1.837307], [7.302738, 1.772751, 3.163901], [7.305337, 4.397784, 4.310191], [5.842663, 3.039723, 14.536268], [7.306195, 0.843399, 13.15572], [7.303142, 3.47619, 12.028495], [5.843382, 1.298794, 10.679949], [0.008368, 3.92236, 9.532078], [7.297568, 1.744964, 8.183531], [7.294516, 4.377754, 7.056307], [0.009086, 2.181431, 5.675758], [0.004572, 5.65954, 15.901835], [0.007172, 8.284573, 17.048125], [7.298866, 6.084018, 18.374719], [7.300299, 8.703626, 19.557189], [1.46777, 6.189869, 0.654838], [1.469203, 8.809476, 1.837307], [0.011937, 6.608922, 3.163901], [0.014536, 9.233954, 4.310191], [7.300823, 7.875893, 14.536268], [0.015394, 5.67957, 13.15572], [0.012341, 8.31236, 12.028495], [7.301542, 6.134964, 10.679949], [1.466528, 8.75853, 9.532078], [0.006767, 6.581134, 8.183531], [0.003715, 9.213925, 7.056307], [1.467247, 7.017601, 5.675758]]}}, {"cell": "Σ11(113) tilt boundary with one Te", "site": "in place of one Au, 0.2 Å from site 1, with like sites only 2.75 Å apart, 11 neighbours at 2.74–3.15 Å and the next at 3.91", "energy_from_the_grain_eV": -0.326, "k_mesh": [4, 4, 2], "energy_eV": -1257525.6635488349, "stress_GPa": [[0.7519, 0.0058, 0.0354], [0.0058, 0.0914, 0.0096], [0.0354, 0.0096, -0.5821]], "total_site_moment_bohr_magnetons": 0.0, "start_made_by": "relaxation in the learned potential PET-OMat", "start_angstrom": {"symbols": ["Au", "Au", "Au", "Au", "Au", "Au", "Au", "Au", "Au", "Au", "Au", "Au", "Au", "Au", "Au", "Au", "Au", "Au", "Au", "Au", "Au", "Au", "Au", "Au", "Au", "Au", "Au", "Au", "Au", "Au", "Au", "Au", "Au", "Au", "Au", "Au", "Au", "Au", "Au", "Au", "Au", "Au", "Au", "Au", "Au", "Au", "Au", "Au", "Au", "Au", "Au", "Au", "Au", "Au", "Au", "Au", "Au", "Au", "Au", "Au", "Au", "Au", "Au", "Au", "Au", "Au", "Au", "Au", "Au", "Au", "Au", "Te", "Au", "Au", "Au", "Au", "Au", "Au", "Au", "Au", "Au", "Au", "Au", "Au", "Au", "Au", "Au", "Au", "Au", "Au", "Au", "Au", "Au", "Au", "Au", "Au"], "cell": [[8.748961, 0.0, 0.0], [0.0, 9.672341, 0.0], [-1.45816, 0.322411, 20.203903]], "positions": [[1.458653, 0.780764, 15.908952], [1.463027, 3.416793, 17.033715], [0.008051, 1.23692, 18.371421], [0.016301, 3.873379, 19.527621], [2.928057, 1.392433, 0.650023], [2.931387, 4.026694, 1.805976], [1.471511, 1.856359, 3.16878], [1.522163, 4.4833, 4.298455], [0.006185, 2.993199, 14.544727], [1.473882, 0.796005, 13.169874], [1.471145, 3.434043, 12.045464], [0.012824, 1.247104, 10.712297], [2.925911, 3.909162, 9.547019], [1.473461, 1.747248, 8.230553], [1.463127, 4.37822, 7.057578], [2.927775, 2.223425, 5.689087], [2.91541, 5.622293, 15.898425], [2.922588, 8.254159, 17.046271], [1.465031, 6.079424, 18.357051], [1.469785, 8.719419, 19.546483], [4.382597, 6.227834, 0.620457], [4.384456, 8.885577, 1.822945], [2.935613, 6.708422, 3.132615], [2.937895, 9.313528, 4.315199], [1.464327, 7.830974, 14.5407], [2.932599, 5.637488, 13.157133], [2.928017, 8.270357, 12.040326], [1.472851, 6.105722, 10.68167], [4.375716, 8.729705, 9.551602], [2.922831, 6.579782, 8.176027], [2.919976, 9.246662, 7.070696], [4.375401, 7.077975, 5.675524], [4.374376, 0.784278, 15.907644], [4.380592, 3.419255, 17.043529], [2.924235, 1.2365, 18.370768], [2.921484, 3.87331, 19.526518], [5.845726, 1.386458, 0.643671], [5.828357, 4.017405, 1.801351], [4.394198, 1.85562, 3.167749], [4.357077, 4.480989, 4.298882], [2.925058, 2.998043, 14.538869], [4.388681, 0.795197, 13.16847], [4.388015, 3.43368, 12.045723], [2.927851, 1.272811, 10.706877], [5.827209, 3.888248, 9.569683], [4.375642, 1.747322, 8.230707], [4.372614, 4.378423, 7.058105], [5.820136, 2.150699, 5.733748], [5.831255, 5.620705, 15.896154], [5.837225, 8.254177, 17.044179], [4.384647, 6.078197, 18.361949], [4.388584, 8.715318, 19.548425], [7.302639, 6.216817, 0.645177], [7.306768, 8.869157, 1.82471], [5.810948, 6.740802, 3.116786], [5.842383, 9.328491, 4.3136], [4.381555, 7.830862, 14.539665], [5.849761, 5.631109, 13.153998], [5.844668, 8.259622, 12.038386], [4.383102, 6.105647, 10.681945], [7.300314, 8.705293, 9.549833], [5.837009, 6.56571, 8.177409], [5.806949, 9.227515, 7.094234], [7.302783, 7.234016, 5.709105], [7.290977, 0.783245, 15.910808], [7.293292, 3.420607, 17.045981], [5.840015, 1.239475, 18.371262], [5.843026, 3.878695, 19.544326], [0.010663, 1.386815, 0.643684], [0.032874, 4.017653, 1.802986], [7.30753, 1.847049, 3.163097], [7.312649, 4.613914, 4.431893], [5.840866, 2.993025, 14.545869], [7.305647, 0.786989, 13.173396], [7.303784, 3.420714, 12.04797], [5.843461, 1.246853, 10.711764], [0.024418, 3.888402, 9.569051], [7.29948, 1.691575, 8.247149], [7.291899, 4.318881, 7.165651], [0.034628, 2.150404, 5.733501], [-0.001041, 5.621361, 15.895451], [0.003771, 8.253422, 17.046954], [7.295344, 6.078595, 18.361771], [7.299639, 8.715392, 19.548447], [1.473873, 6.227436, 0.620276], [1.480347, 8.886086, 1.822878], [0.059376, 6.741372, 3.115755], [0.033564, 9.328158, 4.313475], [7.297646, 7.8266, 14.540426], [0.015277, 5.631142, 13.152854], [0.012229, 8.25998, 12.038785], [7.302001, 6.085473, 10.678717], [1.475396, 8.729898, 9.551926], [0.009315, 6.565, 8.1776], [0.033708, 9.227153, 7.094272], [1.480222, 7.078193, 5.675567]]}, "relaxed_by_dft_angstrom": {"symbols": ["Au", "Au", "Au", "Au", "Au", "Au", "Au", "Au", "Au", "Au", "Au", "Au", "Au", "Au", "Au", "Au", "Au", "Au", "Au", "Au", "Au", "Au", "Au", "Au", "Au", "Au", "Au", "Au", "Au", "Au", "Au", "Au", "Au", "Au", "Au", "Au", "Au", "Au", "Au", "Au", "Au", "Au", "Au", "Au", "Au", "Au", "Au", "Au", "Au", "Au", "Au", "Au", "Au", "Au", "Au", "Au", "Au", "Au", "Au", "Au", "Au", "Au", "Au", "Au", "Au", "Au", "Au", "Au", "Au", "Au", "Au", "Te", "Au", "Au", "Au", "Au", "Au", "Au", "Au", "Au", "Au", "Au", "Au", "Au", "Au", "Au", "Au", "Au", "Au", "Au", "Au", "Au", "Au", "Au", "Au", "Au"], "cell": [[8.748961, 0.0, 0.0], [0.0, 9.672341, 0.0], [-1.45816, 0.322411, 20.203903]], "positions": [[1.463337, 0.788638, 15.913458], [1.466952, 3.424922, 17.042966], [0.006214, 1.249724, 18.373553], [0.016856, 3.885631, 19.534061], [2.929333, 1.405698, 0.646323], [2.930585, 4.026992, 1.816887], [1.470622, 1.843068, 3.164747], [1.509234, 4.469999, 4.299901], [0.006904, 2.995176, 14.545861], [1.472731, 0.794892, 13.171247], [1.466194, 3.434891, 12.046557], [0.012308, 1.257959, 10.711385], [2.925322, 3.910686, 9.547965], [1.472944, 1.750191, 8.226949], [1.471404, 4.375192, 7.058594], [2.926572, 2.208761, 5.686518], [2.92175, 5.62307, 15.899581], [2.924401, 8.261948, 17.041151], [1.467991, 6.091657, 18.361071], [1.467957, 8.727108, 19.543204], [4.385271, 6.228865, 0.624916], [4.377952, 8.881429, 1.816486], [2.930112, 6.697392, 3.139122], [2.932507, 9.299165, 4.313029], [1.466211, 7.828311, 14.539651], [2.928794, 5.635031, 13.155457], [2.925689, 8.272088, 12.038944], [1.469678, 6.109784, 10.685579], [4.379317, 8.735913, 9.549624], [2.926508, 6.578351, 8.183482], [2.925737, 9.238154, 7.072752], [4.373499, 7.061863, 5.678729], [4.381128, 0.790285, 15.91056], [4.384562, 3.425553, 17.046154], [2.925124, 1.249925, 18.372209], [2.92395, 3.886958, 19.534648], [5.844762, 1.393275, 0.6452], [5.829683, 4.015096, 1.808204], [4.389481, 1.844539, 3.166326], [4.347101, 4.469937, 4.304865], [2.926045, 2.998467, 14.539768], [4.385432, 0.79448, 13.168467], [4.384487, 3.435088, 12.043907], [2.92593, 1.272361, 10.703987], [5.827775, 3.895997, 9.568562], [4.377749, 1.749453, 8.226893], [4.381337, 4.376242, 7.061157], [5.807468, 2.117996, 5.730588], [5.838817, 5.623143, 15.900106], [5.839874, 8.25856, 17.047308], [4.384636, 6.087263, 18.360465], [4.384544, 8.72497, 19.545811], [7.302377, 6.222769, 0.636608], [7.301972, 8.863216, 1.821145], [5.808869, 6.721087, 3.113388], [5.83137, 9.305086, 4.301457], [4.384889, 7.830455, 14.53848], [5.845175, 5.636861, 13.155857], [5.84385, 8.269875, 12.034271], [4.38266, 6.11136, 10.68583], [7.301361, 8.725548, 9.544378], [5.842671, 6.572117, 8.18313], [5.807906, 9.221655, 7.084585], [7.301619, 7.21798, 5.703233], [7.29365, 0.788582, 15.91202], [7.295523, 3.426349, 17.04836], [5.840884, 1.250392, 18.372972], [5.841976, 3.887518, 19.549856], [0.010159, 1.392696, 0.644761], [0.031202, 4.013802, 1.802281], [7.303889, 1.828174, 3.160951], [7.308925, 4.568508, 4.452126], [5.841964, 2.997551, 14.539533], [7.303837, 0.792367, 13.170411], [7.302624, 3.432348, 12.042792], [5.842503, 1.259438, 10.709983], [0.023499, 3.896927, 9.567936], [7.301076, 1.692494, 8.236445], [7.301772, 4.31518, 7.1762], [0.046551, 2.114996, 5.728577], [0.007054, 5.621248, 15.898611], [0.006, 8.260391, 17.044554], [7.298913, 6.087072, 18.362684], [7.299214, 8.724042, 19.547871], [1.474682, 6.22873, 0.624667], [1.481049, 8.883159, 1.816444], [0.052624, 6.721763, 3.109967], [0.030835, 9.303504, 4.300675], [7.299076, 7.831463, 14.540074], [0.008608, 5.636803, 13.153387], [0.011788, 8.268812, 12.036489], [7.300656, 6.106306, 10.683236], [1.473993, 8.735337, 9.548496], [0.010885, 6.572154, 8.181904], [0.043143, 9.221557, 7.085613], [1.482228, 7.06579, 5.678883]]}}, {"cell": "Σ11(113) tilt boundary with one Te", "site": "in place of one Au, 0.2 Å from site 3, with like sites only 2.92 Å apart, 12 neighbours at 2.86–3.19 Å and the next at 4.01", "energy_from_the_grain_eV": -0.312, "k_mesh": [4, 4, 2], "energy_eV": -1257525.6420660235, "stress_GPa": [[0.7513, 0.0108, 0.0391], [0.0108, 0.275, -0.074], [0.0391, -0.074, -0.7087]], "total_site_moment_bohr_magnetons": 0.0, "start_made_by": "relaxation in the learned potential PET-OMat", "start_angstrom": {"symbols": ["Au", "Au", "Au", "Au", "Au", "Au", "Au", "Au", "Au", "Au", "Au", "Au", "Au", "Au", "Au", "Au", "Au", "Au", "Au", "Au", "Au", "Au", "Au", "Au", "Au", "Au", "Au", "Au", "Au", "Au", "Au", "Te", "Au", "Au", "Au", "Au", "Au", "Au", "Au", "Au", "Au", "Au", "Au", "Au", "Au", "Au", "Au", "Au", "Au", "Au", "Au", "Au", "Au", "Au", "Au", "Au", "Au", "Au", "Au", "Au", "Au", "Au", "Au", "Au", "Au", "Au", "Au", "Au", "Au", "Au", "Au", "Au", "Au", "Au", "Au", "Au", "Au", "Au", "Au", "Au", "Au", "Au", "Au", "Au", "Au", "Au", "Au", "Au", "Au", "Au", "Au", "Au", "Au", "Au", "Au", "Au"], "cell": [[8.748961, 0.0, 0.0], [0.0, 9.672341, 0.0], [-1.45816, 0.322411, 20.203903]], "positions": [[1.45908, 0.795219, 15.904712], [1.46146, 3.419842, 17.04677], [0.006648, 1.235227, 18.37158], [0.00884, 3.860874, 19.545786], [2.92466, 1.349517, 0.641326], [2.919945, 3.971943, 1.815156], [1.465586, 1.832139, 3.155227], [1.471058, 4.455567, 4.309139], [0.007396, 3.017287, 14.544778], [1.473198, 0.828244, 13.16341], [1.473316, 3.465597, 12.048294], [0.014313, 1.319865, 10.690742], [2.921878, 3.920444, 9.562582], [1.463225, 1.804792, 8.201632], [1.463337, 4.435422, 7.064722], [2.908627, 2.190145, 5.681951], [2.913936, 5.630962, 15.910371], [2.920917, 8.25985, 17.050394], [1.46444, 6.067674, 18.36664], [1.469219, 8.698141, 19.552627], [4.383253, 6.181324, 0.620973], [4.386027, 8.81233, 1.841343], [2.900866, 6.629099, 3.080116], [2.907337, 9.279866, 4.303238], [1.466582, 7.855417, 14.547009], [2.935783, 5.65891, 13.175115], [2.93188, 8.298302, 12.043813], [1.464949, 6.142154, 10.721262], [4.385781, 8.758493, 9.539352], [2.899603, 6.600388, 8.275472], [2.898662, 9.258325, 7.07747], [4.387033, 6.827531, 5.677003], [4.375979, 0.794959, 15.906771], [4.378141, 3.42154, 17.047957], [2.92361, 1.228141, 18.369834], [2.925643, 3.850841, 19.545137], [5.842236, 1.351165, 0.641871], [5.851953, 3.972957, 1.816062], [4.388446, 1.757679, 3.143994], [4.389544, 4.319631, 4.270719], [2.924777, 3.011921, 14.547004], [4.390199, 0.81931, 13.167251], [4.390223, 3.45525, 12.050357], [2.930239, 1.291782, 10.700323], [5.85294, 3.921465, 9.562807], [4.38632, 1.733181, 8.21288], [4.381555, 4.306634, 7.104257], [5.863255, 2.191592, 5.68104], [5.831824, 5.634131, 15.912233], [5.836667, 8.264741, 17.049978], [4.380884, 6.068014, 18.366799], [4.38231, 8.699295, 19.552604], [7.307969, 6.202782, 0.62065], [7.311053, 8.845328, 1.825706], [5.87516, 6.631024, 3.078097], [5.874882, 9.279458, 4.303946], [4.381706, 7.849752, 14.546669], [5.851352, 5.658319, 13.176353], [5.844336, 8.298109, 12.043148], [4.389586, 6.122363, 10.721742], [7.311765, 8.787804, 9.556923], [5.871078, 6.60152, 8.275913], [5.867111, 9.260065, 7.07828], [7.341465, 7.096843, 5.680596], [7.292671, 0.797451, 15.905265], [7.294714, 3.423294, 17.04892], [5.840436, 1.236319, 18.371814], [5.842983, 3.861672, 19.546668], [0.008946, 1.375922, 0.651196], [0.011938, 4.010637, 1.825215], [7.311416, 1.832758, 3.155011], [7.307284, 4.457338, 4.308591], [5.841187, 3.013037, 14.547688], [7.30634, 0.828072, 13.163483], [7.307408, 3.465786, 12.04817], [5.847281, 1.292574, 10.699813], [0.012904, 3.956952, 9.55123], [7.308893, 1.806078, 8.201277], [7.299031, 4.437556, 7.064548], [0.010898, 2.263499, 5.679749], [-0.002074, 5.63368, 15.911839], [0.004768, 8.264036, 17.049369], [7.297388, 6.075851, 18.366973], [7.30078, 8.714047, 19.547926], [1.458734, 6.201844, 0.621819], [1.46084, 8.84392, 1.82581], [0.013275, 6.656895, 3.145563], [0.017344, 9.309967, 4.310192], [7.297566, 7.856015, 14.546523], [0.019548, 5.66742, 13.176278], [0.013453, 8.312417, 12.04899], [7.314525, 6.141691, 10.722041], [1.460706, 8.787991, 9.556198], [0.011221, 6.627674, 8.209878], [0.008271, 9.289857, 7.070023], [1.432568, 7.094872, 5.680085]]}, "relaxed_by_dft_angstrom": {"symbols": ["Au", "Au", "Au", "Au", "Au", "Au", "Au", "Au", "Au", "Au", "Au", "Au", "Au", "Au", "Au", "Au", "Au", "Au", "Au", "Au", "Au", "Au", "Au", "Au", "Au", "Au", "Au", "Au", "Au", "Au", "Au", "Te", "Au", "Au", "Au", "Au", "Au", "Au", "Au", "Au", "Au", "Au", "Au", "Au", "Au", "Au", "Au", "Au", "Au", "Au", "Au", "Au", "Au", "Au", "Au", "Au", "Au", "Au", "Au", "Au", "Au", "Au", "Au", "Au", "Au", "Au", "Au", "Au", "Au", "Au", "Au", "Au", "Au", "Au", "Au", "Au", "Au", "Au", "Au", "Au", "Au", "Au", "Au", "Au", "Au", "Au", "Au", "Au", "Au", "Au", "Au", "Au", "Au", "Au", "Au", "Au"], "cell": [[8.748961, 0.0, 0.0], [0.0, 9.672341, 0.0], [-1.45816, 0.322411, 20.203903]], "positions": [[1.466544, 0.796767, 15.907808], [1.465575, 3.4234, 17.048215], [0.005865, 1.237245, 18.371419], [0.007501, 3.866247, 19.546891], [2.924923, 1.356779, 0.639015], [2.921533, 3.981054, 1.818426], [1.463115, 1.826348, 3.148967], [1.465529, 4.441063, 4.309724], [0.009106, 3.018497, 14.54462], [1.470786, 0.832145, 13.164685], [1.471397, 3.470712, 12.047486], [0.012743, 1.31354, 10.698518], [2.923926, 3.927205, 9.562311], [1.462614, 1.793416, 8.209285], [1.463116, 4.414035, 7.065848], [2.90796, 2.189338, 5.683987], [2.920895, 5.635003, 15.909974], [2.92351, 8.261315, 17.055141], [1.464588, 6.072024, 18.364699], [1.468714, 8.703948, 19.556051], [4.384037, 6.189881, 0.622271], [4.385142, 8.820834, 1.847902], [2.897289, 6.636566, 3.080922], [2.90461, 9.290894, 4.304361], [1.470886, 7.858216, 14.544898], [2.930384, 5.668103, 13.172111], [2.930413, 8.308833, 12.037692], [1.460932, 6.139849, 10.71824], [4.387629, 8.767423, 9.530923], [2.897992, 6.598477, 8.275796], [2.900926, 9.264322, 7.075699], [4.386387, 6.82116, 5.675239], [4.378754, 0.793847, 15.90778], [4.378764, 3.422882, 17.049581], [2.923362, 1.233464, 18.372172], [2.923698, 3.861695, 19.546882], [5.84121, 1.356291, 0.63997], [5.847889, 3.981156, 1.816287], [4.384882, 1.769122, 3.140441], [4.387942, 4.324107, 4.271269], [2.927563, 3.021091, 14.54389], [4.387105, 0.829056, 13.16522], [4.388214, 3.467599, 12.048318], [2.929213, 1.29858, 10.702438], [5.849243, 3.925467, 9.559814], [4.38761, 1.73863, 8.214216], [4.384887, 4.310671, 7.10658], [5.865098, 2.189356, 5.681969], [5.83837, 5.631293, 15.911468], [5.837933, 8.262523, 17.050847], [4.381995, 6.073197, 18.365921], [4.381032, 8.70438, 19.559251], [7.308607, 6.200053, 0.625381], [7.311128, 8.84267, 1.825872], [5.877152, 6.637213, 3.079262], [5.870678, 9.291005, 4.302444], [4.384743, 7.855817, 14.543592], [5.846727, 5.667377, 13.174426], [5.844126, 8.309249, 12.042217], [4.387184, 6.13458, 10.722259], [7.309871, 8.783122, 9.554037], [5.873532, 6.598343, 8.273933], [5.870236, 9.264079, 7.07366], [7.343361, 7.074011, 5.678664], [7.296122, 0.795533, 15.908543], [7.29748, 3.423886, 17.050599], [5.839838, 1.236374, 18.372924], [5.839039, 3.86581, 19.547158], [0.009061, 1.373942, 0.644756], [0.011578, 4.005211, 1.826365], [7.30945, 1.827836, 3.149262], [7.309949, 4.442028, 4.307094], [5.841414, 3.015744, 14.54569], [7.306034, 0.832023, 13.167169], [7.303694, 3.470897, 12.047437], [5.845556, 1.298577, 10.703551], [0.011147, 3.948954, 9.549467], [7.310374, 1.793104, 8.20915], [7.306314, 4.413909, 7.063029], [0.012162, 2.222854, 5.679539], [0.003416, 5.633306, 15.909588], [0.009897, 8.264112, 17.048949], [7.297728, 6.076228, 18.366516], [7.299973, 8.709803, 19.548848], [1.461702, 6.200542, 0.624637], [1.462022, 8.841842, 1.82638], [0.01345, 6.646509, 3.15149], [0.013251, 9.294986, 4.307685], [7.298998, 7.85586, 14.546891], [0.014271, 5.668472, 13.174011], [0.010994, 8.310864, 12.048229], [7.308858, 6.140033, 10.718235], [1.461483, 8.782682, 9.554052], [0.010514, 6.612158, 8.204607], [0.010904, 9.270448, 7.070552], [1.430936, 7.074518, 5.684466]]}}, {"cell": "Σ11(113) tilt boundary with one Te", "site": "in place of one Au, 0.3 Å from site 2, with like sites only 2.92 Å apart, 12 neighbours at 2.85–3.21 Å and the next at 4.02", "energy_from_the_grain_eV": -0.147, "k_mesh": [4, 4, 2], "energy_eV": -1257525.474756558, "stress_GPa": [[0.651, 0.0087, 0.0498], [0.0087, 0.1598, -0.0522], [0.0498, -0.0522, -0.7519]], "total_site_moment_bohr_magnetons": 0.0, "start_made_by": "relaxation in the learned potential PET-OMat", "start_angstrom": {"symbols": ["Au", "Te", "Au", "Au", "Au", "Au", "Au", "Au", "Au", "Au", "Au", "Au", "Au", "Au", "Au", "Au", "Au", "Au", "Au", "Au", "Au", "Au", "Au", "Au", "Au", "Au", "Au", "Au", "Au", "Au", "Au", "Au", "Au", "Au", "Au", "Au", "Au", "Au", "Au", "Au", "Au", "Au", "Au", "Au", "Au", "Au", "Au", "Au", "Au", "Au", "Au", "Au", "Au", "Au", "Au", "Au", "Au", "Au", "Au", "Au", "Au", "Au", "Au", "Au", "Au", "Au", "Au", "Au", "Au", "Au", "Au", "Au", "Au", "Au", "Au", "Au", "Au", "Au", "Au", "Au", "Au", "Au", "Au", "Au", "Au", "Au", "Au", "Au", "Au", "Au", "Au", "Au", "Au", "Au", "Au", "Au"], "cell": [[8.748961, 0.0, 0.0], [0.0, 9.672341, 0.0], [-1.45816, 0.322411, 20.203903]], "positions": [[1.460603, 0.670797, 15.872737], [1.459737, 3.412581, 16.791292], [-0.013846, 1.210402, 18.408758], [0.001668, 3.874021, 19.600911], [2.927415, 1.386091, 0.665575], [2.931925, 4.007551, 1.861975], [1.47681, 1.809944, 3.17743], [1.482248, 4.436757, 4.322193], [-0.060526, 2.979459, 14.416531], [1.470554, 0.819135, 13.120164], [1.472901, 3.4648, 11.972414], [0.007903, 1.293868, 10.664674], [2.930388, 3.936212, 9.512604], [1.46849, 1.77073, 8.179682], [1.462809, 4.41275, 7.056538], [2.92914, 2.21875, 5.683649], [2.96281, 5.697912, 15.890608], [2.940913, 8.260066, 17.096355], [1.464237, 6.110496, 18.417158], [1.469792, 8.724288, 19.602021], [4.388508, 6.210073, 0.689247], [4.389321, 8.842652, 1.862712], [2.933808, 6.651916, 3.186586], [2.936396, 9.277966, 4.324753], [1.462843, 7.822902, 14.512649], [2.933254, 5.654313, 13.139795], [2.927497, 8.291325, 12.016256], [1.471844, 6.137192, 10.669527], [4.383237, 8.760561, 9.531474], [2.926013, 6.606468, 8.186669], [2.921153, 9.244185, 7.064086], [4.384617, 7.056064, 5.688467], [4.377366, 0.798422, 15.908408], [4.414999, 3.423579, 17.079726], [2.944241, 1.211946, 18.408986], [2.935276, 3.87482, 19.602126], [5.847447, 1.367432, 0.683967], [5.853561, 3.999126, 1.881134], [4.390233, 1.81069, 3.179607], [4.393476, 4.436683, 4.325097], [2.987384, 2.979975, 14.41557], [4.396842, 0.798368, 13.14675], [4.402975, 3.455806, 11.98941], [2.933757, 1.294823, 10.664047], [5.842685, 3.928678, 9.52667], [4.383801, 1.76716, 8.18013], [4.382934, 4.410563, 7.061322], [5.846547, 2.215906, 5.688629], [5.827159, 5.651107, 15.915348], [5.837446, 8.261317, 17.070695], [4.381394, 6.06469, 18.405506], [4.397781, 8.686896, 19.601706], [7.302632, 6.193017, 0.692211], [7.305481, 8.832588, 1.866992], [5.848363, 6.646831, 3.189705], [5.851247, 9.274781, 4.326129], [4.379926, 7.864729, 14.5364], [5.852217, 5.647548, 13.166391], [5.843274, 8.282872, 12.028752], [4.393271, 6.133414, 10.67992], [7.300312, 8.759887, 9.532418], [5.841227, 6.608156, 8.185812], [5.838033, 9.244541, 7.065847], [7.302691, 7.057617, 5.687271], [7.290881, 0.79745, 15.907927], [7.252933, 3.42299, 17.078973], [5.839975, 1.218036, 18.396991], [5.843014, 3.86303, 19.603984], [0.006548, 1.366867, 0.682786], [0.009598, 3.998491, 1.879421], [7.307573, 1.807875, 3.18549], [7.313096, 4.438657, 4.340246], [5.838201, 3.012235, 14.5404], [7.293615, 0.798739, 13.146039], [7.291546, 3.455093, 11.988219], [5.844201, 1.280726, 10.666238], [0.01115, 3.936149, 9.515387], [7.301831, 1.764817, 8.183695], [7.293248, 4.409529, 7.071924], [0.013095, 2.217446, 5.685548], [-0.057868, 5.697139, 15.890045], [-0.013695, 8.259864, 17.094115], [7.296611, 6.065394, 18.404734], [7.290999, 8.68623, 19.6013], [1.46791, 6.209101, 0.689001], [1.473413, 8.842203, 1.861759], [0.018757, 6.647083, 3.18845], [0.021542, 9.275177, 4.324749], [7.294303, 7.864877, 14.535468], [0.022357, 5.652638, 13.139743], [0.010222, 8.290389, 12.016122], [7.298728, 6.132296, 10.680133], [1.467849, 8.769764, 9.529915], [0.0082, 6.608202, 8.186865], [0.005865, 9.244494, 7.064165], [1.470143, 7.056434, 5.688038]]}, "relaxed_by_dft_angstrom": {"symbols": ["Au", "Te", "Au", "Au", "Au", "Au", "Au", "Au", "Au", "Au", "Au", "Au", "Au", "Au", "Au", "Au", "Au", "Au", "Au", "Au", "Au", "Au", "Au", "Au", "Au", "Au", "Au", "Au", "Au", "Au", "Au", "Au", "Au", "Au", "Au", "Au", "Au", "Au", "Au", "Au", "Au", "Au", "Au", "Au", "Au", "Au", "Au", "Au", "Au", "Au", "Au", "Au", "Au", "Au", "Au", "Au", "Au", "Au", "Au", "Au", "Au", "Au", "Au", "Au", "Au", "Au", "Au", "Au", "Au", "Au", "Au", "Au", "Au", "Au", "Au", "Au", "Au", "Au", "Au", "Au", "Au", "Au", "Au", "Au", "Au", "Au", "Au", "Au", "Au", "Au", "Au", "Au", "Au", "Au", "Au", "Au"], "cell": [[8.748961, 0.0, 0.0], [0.0, 9.672341, 0.0], [-1.45816, 0.322411, 20.203903]], "positions": [[1.460603, 0.670797, 15.872737], [1.459737, 3.412581, 16.791292], [-0.013846, 1.210402, 18.408758], [0.001668, 3.874021, 19.600911], [2.927415, 1.386091, 0.665575], [2.931925, 4.007551, 1.861975], [1.47681, 1.809944, 3.17743], [1.482248, 4.436757, 4.322193], [-0.060526, 2.979459, 14.416531], [1.470554, 0.819135, 13.120164], [1.472901, 3.4648, 11.972414], [0.007903, 1.293868, 10.664674], [2.930388, 3.936212, 9.512604], [1.46849, 1.77073, 8.179682], [1.462809, 4.41275, 7.056538], [2.92914, 2.21875, 5.683649], [2.96281, 5.697912, 15.890608], [2.940913, 8.260066, 17.096355], [1.464237, 6.110496, 18.417158], [1.469792, 8.724288, 19.602021], [4.388508, 6.210073, 0.689247], [4.389321, 8.842652, 1.862712], [2.933808, 6.651916, 3.186586], [2.936396, 9.277966, 4.324753], [1.462843, 7.822902, 14.512649], [2.933254, 5.654313, 13.139795], [2.927497, 8.291325, 12.016256], [1.471844, 6.137192, 10.669527], [4.383237, 8.760561, 9.531474], [2.926013, 6.606468, 8.186669], [2.921153, 9.244185, 7.064086], [4.384617, 7.056064, 5.688467], [4.377366, 0.798422, 15.908408], [4.414999, 3.423579, 17.079726], [2.944241, 1.211946, 18.408986], [2.935276, 3.87482, 19.602126], [5.847447, 1.367432, 0.683967], [5.853561, 3.999126, 1.881134], [4.390233, 1.81069, 3.179607], [4.393476, 4.436683, 4.325097], [2.987384, 2.979975, 14.41557], [4.396842, 0.798368, 13.14675], [4.402975, 3.455806, 11.98941], [2.933757, 1.294823, 10.664047], [5.842685, 3.928678, 9.52667], [4.383801, 1.76716, 8.18013], [4.382934, 4.410563, 7.061322], [5.846547, 2.215906, 5.688629], [5.827159, 5.651107, 15.915348], [5.837446, 8.261317, 17.070695], [4.381394, 6.06469, 18.405506], [4.397781, 8.686896, 19.601706], [7.302632, 6.193017, 0.692211], [7.305481, 8.832588, 1.866992], [5.848363, 6.646831, 3.189705], [5.851247, 9.274781, 4.326129], [4.379926, 7.864729, 14.5364], [5.852217, 5.647548, 13.166391], [5.843274, 8.282872, 12.028752], [4.393271, 6.133414, 10.67992], [7.300312, 8.759887, 9.532418], [5.841227, 6.608156, 8.185812], [5.838033, 9.244541, 7.065847], [7.302691, 7.057617, 5.687271], [7.290881, 0.79745, 15.907927], [7.252933, 3.42299, 17.078973], [5.839975, 1.218036, 18.396991], [5.843014, 3.86303, 19.603984], [0.006548, 1.366867, 0.682786], [0.009598, 3.998491, 1.879421], [7.307573, 1.807875, 3.18549], [7.313096, 4.438657, 4.340246], [5.838201, 3.012235, 14.5404], [7.293615, 0.798739, 13.146039], [7.291546, 3.455093, 11.988219], [5.844201, 1.280726, 10.666238], [0.01115, 3.936149, 9.515387], [7.301831, 1.764817, 8.183695], [7.293248, 4.409529, 7.071924], [0.013095, 2.217446, 5.685548], [-0.057868, 5.697139, 15.890045], [-0.013695, 8.259864, 17.094115], [7.296611, 6.065394, 18.404734], [7.290999, 8.68623, 19.6013], [1.46791, 6.209101, 0.689001], [1.473413, 8.842203, 1.861759], [0.018757, 6.647083, 3.18845], [0.021542, 9.275177, 4.324749], [7.294303, 7.864877, 14.535468], [0.022357, 5.652638, 13.139743], [0.010222, 8.290389, 12.016122], [7.298728, 6.132296, 10.680133], [1.467849, 8.769764, 9.529915], [0.0082, 6.608202, 8.186865], [0.005865, 9.244494, 7.064165], [1.470143, 7.056434, 5.688038]]}}, {"cell": "clean Σ5(100) twist boundary", "k_mesh": [4, 4, 2], "energy_eV": -1316346.947718376, "stress_GPa": [[1.8846, -0.038, -0.0541], [-0.038, 1.7833, 0.018], [-0.0541, 0.018, 0.1908]], "total_site_moment_bohr_magnetons": 0.0, "start_made_by": "relaxation in the learned potential PET-OMat", "start_angstrom": {"symbols": ["Au", "Au", "Au", "Au", "Au", "Au", "Au", "Au", "Au", "Au", "Au", "Au", "Au", "Au", "Au", "Au", "Au", "Au", "Au", "Au", "Au", "Au", "Au", "Au", "Au", "Au", "Au", "Au", "Au", "Au", "Au", "Au", "Au", "Au", "Au", "Au", "Au", "Au", "Au", "Au", "Au", "Au", "Au", "Au", "Au", "Au", "Au", "Au", "Au", "Au", "Au", "Au", "Au", "Au", "Au", "Au", "Au", "Au", "Au", "Au", "Au", "Au", "Au", "Au", "Au", "Au", "Au", "Au", "Au", "Au", "Au", "Au", "Au", "Au", "Au", "Au", "Au", "Au", "Au", "Au", "Au", "Au", "Au", "Au", "Au", "Au", "Au", "Au", "Au", "Au", "Au", "Au", "Au", "Au", "Au", "Au", "Au", "Au", "Au", "Au"], "cell": [[8.748961, -2.91632, 0.0], [2.91632, 8.748961, 0.0], [1.749792, -0.583264, 21.268301]], "positions": [[10.52832, 2.248546, 17.20622], [4.685574, 2.324675, 16.860195], [4.673985, 5.31329, 17.206249], [7.675675, 2.337467, 17.205697], [10.43812, -0.601266, 17.205359], [11.928068, 3.802462, 19.191777], [6.127068, 3.735578, 19.197805], [9.05504, 0.870618, 19.289798], [3.24663, 0.924336, 19.188972], [3.276237, 3.7679, 19.193999], [0.018773, 0.001207, 0.010574], [10.527249, -0.582976, 21.277035], [10.520151, 2.338549, 21.267928], [2.93247, 2.913242, 0.02152], [2.925372, 5.834768, 0.012413], [1.524553, 1.449329, 2.097671], [10.176384, 1.483891, 2.09545], [10.205991, 4.327455, 2.100476], [4.397581, 4.381173, 1.99965], [7.325553, 1.516214, 2.091643], [2.9243, 3.003246, 4.083229], [3.014501, 5.853057, 4.08409], [5.776946, 2.914324, 4.083752], [8.778636, -0.061499, 4.0832], [8.767047, 2.927117, 4.429254], [2.695462, 1.97962, 14.71824], [10.855504, 3.252784, 14.71735], [4.333188, 4.31359, 14.71738], [6.668658, 2.67314, 14.717902], [9.053063, 0.868845, 15.063404], [4.685056, 2.32728, 12.633801], [4.145741, 6.396571, 12.731822], [9.364015, -1.114792, 12.734627], [8.74641, 2.862464, 12.725794], [11.046468, 1.177823, 12.729601], [9.642631, -3.206745, 10.644724], [9.058894, 0.871101, 10.633778], [2.635133, 2.047729, 10.646564], [10.817488, 3.204062, 10.642885], [4.393726, 4.380691, 10.655671], [8.767564, 2.924512, 8.655648], [2.406153, 4.073968, 8.559848], [4.706211, 2.389328, 8.563655], [4.088606, 6.366584, 8.554822], [9.30688, -1.14478, 8.557627], [10.757159, 3.272172, 6.571209], [4.399557, 4.382946, 6.226045], [6.783963, 2.578652, 6.571547], [9.119432, 0.938202, 6.572069], [2.597117, 1.999008, 6.572098], [4.695679, -0.667775, 17.20622], [10.518215, 5.240995, 16.860195], [7.590305, -0.519351, 17.206249], [1.843034, -0.578853, 17.205697], [7.521799, 5.231375, 17.205359], [6.095427, 0.886142, 19.191777], [9.043388, -2.097063, 19.197805], [6.138719, 6.703259, 19.289798], [9.079271, 3.840657, 19.188972], [9.108878, 6.684221, 19.193999], [5.851414, 2.917528, 0.010574], [7.610928, 5.249665, 21.277035], [4.68751, -0.577771, 21.267928], [8.765111, 5.829563, 0.02152], [5.841692, 0.002127, 0.012413], [7.357194, 4.36565, 2.097671], [4.343743, -1.432429, 2.09545], [4.37335, 1.411135, 2.100476], [7.313901, -1.451468, 1.99965], [4.409232, 7.348855, 2.091643], [8.756941, 5.919566, 4.083229], [5.930821, 0.020416, 4.08409], [11.609587, 5.830644, 4.083752], [5.862316, 5.771142, 4.0832], [2.934406, 0.010796, 4.429254], [8.528103, 4.89594, 14.71824], [5.022863, 0.336463, 14.71735], [7.249509, -1.519051, 14.71738], [9.584978, -3.159501, 14.717902], [6.136743, 6.701486, 15.063404], [10.517697, 5.2436, 12.633801], [7.062061, 0.56393, 12.731822], [6.447695, 4.717849, 12.734627], [2.913769, -0.053857, 12.725794], [5.213827, -1.738497, 12.729601], [6.72631, 2.625896, 10.644724], [6.142574, 6.703742, 10.633778], [8.467774, 4.96405, 10.646564], [4.984847, 0.287742, 10.642885], [7.310047, -1.45195, 10.655671], [2.934923, 0.008191, 8.655648], [5.322473, -1.758673, 8.559848], [10.538852, 5.305648, 8.563655], [7.004926, 0.533943, 8.554822], [6.39056, 4.687861, 8.557627], [4.924518, 0.355851, 6.571209], [7.315878, -1.449695, 6.226045], [3.867642, 8.411293, 6.571547], [6.203112, 6.770843, 6.572069], [8.429758, 4.915328, 6.572098]]}, "relaxed_by_dft_angstrom": {"symbols": ["Au", "Au", "Au", "Au", "Au", "Au", "Au", "Au", "Au", "Au", "Au", "Au", "Au", "Au", "Au", "Au", "Au", "Au", "Au", "Au", "Au", "Au", "Au", "Au", "Au", "Au", "Au", "Au", "Au", "Au", "Au", "Au", "Au", "Au", "Au", "Au", "Au", "Au", "Au", "Au", "Au", "Au", "Au", "Au", "Au", "Au", "Au", "Au", "Au", "Au", "Au", "Au", "Au", "Au", "Au", "Au", "Au", "Au", "Au", "Au", "Au", "Au", "Au", "Au", "Au", "Au", "Au", "Au", "Au", "Au", "Au", "Au", "Au", "Au", "Au", "Au", "Au", "Au", "Au", "Au", "Au", "Au", "Au", "Au", "Au", "Au", "Au", "Au", "Au", "Au", "Au", "Au", "Au", "Au", "Au", "Au", "Au", "Au", "Au", "Au"], "cell": [[8.748961, -2.91632, 0.0], [2.91632, 8.748961, 0.0], [1.749792, -0.583264, 21.268301]], "positions": [[10.526207, 2.264002, 17.208182], [4.684093, 2.327112, 16.847706], [4.674184, 5.304876, 17.207951], [7.659124, 2.337966, 17.210229], [10.451172, -0.59909, 17.207412], [11.932421, 3.810074, 19.191038], [6.125629, 3.748337, 19.205041], [9.05925, 0.8701, 19.289341], [3.245659, 0.915497, 19.188831], [3.271506, 3.769402, 19.191925], [0.018774, 0.001207, 0.010574], [10.532606, -0.584734, 21.27878], [10.524332, 2.340078, 21.271041], [2.928289, 2.911713, 0.018408], [2.920015, 5.836526, 0.010669], [1.5202, 1.441717, 2.098411], [10.181115, 1.48239, 2.097524], [10.206961, 4.336295, 2.100617], [4.393371, 4.381691, 2.000107], [7.326992, 1.503454, 2.084407], [2.926414, 2.98779, 4.081267], [3.001449, 5.850881, 4.082037], [5.793497, 2.913825, 4.07922], [8.778437, -0.053084, 4.081498], [8.768527, 2.92468, 4.441743], [2.686326, 1.989192, 14.716188], [10.850295, 3.246172, 14.715649], [4.344153, 4.324686, 14.715418], [6.682198, 2.663608, 14.71337], [9.05571, 0.869907, 15.075893], [4.681378, 2.329391, 12.634258], [4.146825, 6.405272, 12.732562], [9.359488, -1.122446, 12.734768], [8.755216, 2.871808, 12.718558], [11.051153, 1.176186, 12.731675], [9.642631, -3.206745, 10.644724], [9.061322, 0.867369, 10.63689], [2.629792, 2.049537, 10.64482], [10.822828, 3.202255, 10.644629], [4.391299, 4.384423, 10.652558], [8.771243, 2.922401, 8.655191], [2.401467, 4.075605, 8.557774], [4.697404, 2.379983, 8.570891], [4.093133, 6.374237, 8.554681], [9.305796, -1.153481, 8.556887], [10.766295, 3.262599, 6.573261], [4.396911, 4.381885, 6.213555], [6.770423, 2.588183, 6.576078], [9.108468, 0.927105, 6.574031], [2.602325, 2.005619, 6.5738], [4.693566, -0.652319, 17.208182], [10.516734, 5.243432, 16.847706], [7.590505, -0.527765, 17.207951], [1.826484, -0.578354, 17.210229], [7.534852, 5.233551, 17.207412], [6.09978, 0.893754, 19.191038], [9.041949, -2.084303, 19.205041], [6.142929, 6.702741, 19.289341], [9.0783, 3.831817, 19.188831], [9.104147, 6.685722, 19.191925], [5.851414, 2.917528, 0.010574], [7.616285, 5.247906, 21.27878], [4.691691, -0.576242, 21.271041], [8.760929, 5.828033, 0.018408], [5.836336, 0.003885, 0.010669], [7.352841, 4.358038, 2.098411], [4.348474, -1.433931, 2.097524], [4.374321, 1.419974, 2.100617], [7.309692, -1.450949, 2.000107], [4.410671, 7.336095, 2.084407], [8.759055, 5.90411, 4.081267], [5.917769, 0.018241, 4.082037], [11.626137, 5.830146, 4.07922], [5.862116, 5.779556, 4.081498], [2.935887, 0.008359, 4.441743], [8.518966, 4.905513, 14.716188], [5.017655, 0.329852, 14.715649], [7.260473, -1.507954, 14.715418], [9.598518, -3.169032, 14.71337], [6.139389, 6.702547, 15.075893], [10.514018, 5.245711, 12.634258], [7.063145, 0.572632, 12.732562], [6.443167, 4.710195, 12.734768], [2.922576, -0.044512, 12.718558], [5.218513, -1.740134, 12.731675], [6.72631, 2.625896, 10.644724], [6.145001, 6.700009, 10.63689], [8.462433, 4.965857, 10.64482], [4.990188, 0.285934, 10.644629], [7.307619, -1.448218, 10.652558], [2.938603, 0.00608, 8.655191], [5.317788, -1.757035, 8.557774], [10.530045, 5.296304, 8.570891], [7.009453, 0.541597, 8.554681], [6.389475, 4.67916, 8.556887], [4.933654, 0.346279, 6.573261], [7.313232, -1.450756, 6.213555], [3.854103, 8.420824, 6.576078], [6.192147, 6.759746, 6.574031], [8.434966, 4.92194, 6.5738]]}}, {"cell": "Σ5(100) twist boundary with one Te", "site": "in place of one Au, 0.3 Å from site 2, 12 neighbours at 2.84–3.42 Å and the next at 3.86", "energy_from_the_grain_eV": -0.714, "k_mesh": [4, 4, 2], "energy_eV": -1310177.8898436702, "stress_GPa": [[0.9745, -0.0018, -0.0501], [-0.0018, 0.927, 0.0304], [-0.0501, 0.0304, -0.5754]], "total_site_moment_bohr_magnetons": 0.0, "start_made_by": "relaxation in the learned potential PET-OMat", "start_angstrom": {"symbols": ["Au", "Au", "Au", "Au", "Au", "Au", "Au", "Au", "Au", "Au", "Au", "Au", "Au", "Au", "Au", "Au", "Au", "Au", "Au", "Au", "Au", "Au", "Au", "Au", "Te", "Au", "Au", "Au", "Au", "Au", "Au", "Au", "Au", "Au", "Au", "Au", "Au", "Au", "Au", "Au", "Au", "Au", "Au", "Au", "Au", "Au", "Au", "Au", "Au", "Au", "Au", "Au", "Au", "Au", "Au", "Au", "Au", "Au", "Au", "Au", "Au", "Au", "Au", "Au", "Au", "Au", "Au", "Au", "Au", "Au", "Au", "Au", "Au", "Au", "Au", "Au", "Au", "Au", "Au", "Au", "Au", "Au", "Au", "Au", "Au", "Au", "Au", "Au", "Au", "Au", "Au", "Au", "Au", "Au", "Au", "Au", "Au", "Au", "Au", "Au"], "cell": [[8.748961, -2.91632, 0.0], [2.91632, 8.748961, 0.0], [1.749792, -0.583264, 21.268301]], "positions": [[10.532894, 2.260308, 17.206523], [4.684905, 2.332374, 16.847428], [4.672479, 5.305393, 17.20725], [7.669081, 2.33552, 17.207708], [10.448099, -0.600986, 17.201218], [11.936405, 3.805692, 19.186231], [6.123452, 3.74009, 19.185439], [9.062188, 0.869976, 19.280536], [3.254597, 0.916572, 19.161608], [3.268432, 3.766438, 19.186806], [0.033177, 0.012475, -0.027786], [10.529907, -0.59959, 21.252797], [10.526512, 2.33657, 21.26118], [2.93874, 2.895576, -0.014727], [2.934732, 5.830228, -0.014657], [1.521372, 1.428752, 2.073304], [10.192665, 1.460756, 2.040849], [10.230172, 4.345973, 2.040933], [4.393119, 4.377942, 1.985155], [7.306658, 1.481586, 2.027785], [2.881542, 2.976319, 4.070935], [3.048328, 5.839786, 4.060389], [5.740475, 2.917282, 4.059719], [8.77141, -0.106221, 4.061233], [8.747912, 2.933336, 4.785845], [2.695965, 2.005272, 14.72037], [10.853856, 3.260646, 14.727877], [4.344789, 4.336314, 14.717228], [6.687625, 2.683566, 14.724087], [9.060203, 0.881622, 15.075289], [4.697504, 2.339132, 12.650831], [4.141797, 6.421884, 12.749788], [9.365238, -1.100515, 12.750783], [8.757379, 2.888355, 12.71888], [11.048137, 1.197186, 12.746244], [9.64232, -3.180998, 10.685144], [9.064679, 0.886905, 10.64346], [2.64407, 2.063475, 10.686417], [10.81557, 3.213983, 10.648958], [4.387972, 4.394917, 10.686823], [8.76878, 2.92888, 8.627459], [2.417856, 4.091155, 8.585697], [4.686254, 2.352047, 8.633972], [4.098349, 6.415349, 8.612669], [9.340722, -1.151635, 8.616894], [10.878491, 3.297883, 6.627986], [4.387782, 4.390515, 6.202595], [6.63813, 2.572877, 6.641636], [9.130918, 0.812971, 6.630119], [2.694461, 2.012547, 6.592163], [4.69768, -0.662918, 17.194528], [10.515967, 5.248422, 16.85018], [7.594434, -0.523556, 17.196468], [1.830675, -0.582317, 17.199397], [7.527722, 5.223407, 17.198387], [6.103334, 0.884133, 19.169276], [9.042493, -2.089609, 19.181228], [6.14538, 6.706408, 19.267951], [9.083992, 3.827048, 19.179614], [9.104786, 6.674364, 19.164495], [5.842606, 2.915153, -0.013253], [7.608237, 5.250595, 21.240678], [4.696269, -0.582365, 21.250837], [8.765833, 5.834278, -0.00489], [5.827224, -0.012045, -0.029108], [7.340526, 4.369562, 2.041912], [4.349847, -1.43249, 2.072586], [4.367006, 1.413914, 2.075967], [7.310885, -1.455246, 1.985227], [4.421646, 7.332078, 2.05793], [8.769536, 5.946056, 4.060858], [5.906846, 0.055004, 4.073369], [11.637211, 5.781905, 4.069195], [5.905175, 5.786019, 4.072195], [2.934459, 0.007384, 4.437269], [8.524461, 4.913041, 14.718936], [5.028934, 0.346744, 14.722904], [7.254984, -1.498391, 14.712372], [9.590267, -3.144705, 14.720867], [6.137313, 6.70805, 15.074212], [10.511135, 5.249089, 12.646841], [7.075206, 0.593437, 12.74889], [6.445508, 4.719638, 12.746271], [2.927017, -0.03674, 12.750598], [5.217087, -1.735736, 12.746435], [6.735296, 2.637691, 10.650901], [6.133018, 6.707333, 10.673856], [8.463956, 4.968428, 10.650686], [4.997041, 0.284565, 10.686038], [7.310067, -1.435582, 10.689413], [2.939093, 0.012726, 8.685115], [5.285144, -1.739073, 8.620286], [10.524855, 5.322947, 8.606547], [7.017179, 0.53206, 8.587016], [6.36974, 4.680917, 8.591629], [4.934697, 0.254864, 6.590635], [7.312942, -1.444124, 6.202233], [3.84893, 8.520112, 6.594913], [6.095266, 6.758856, 6.591194], [8.413311, 5.053972, 6.640188]]}, "relaxed_by_dft_angstrom": {"symbols": ["Au", "Au", "Au", "Au", "Au", "Au", "Au", "Au", "Au", "Au", "Au", "Au", "Au", "Au", "Au", "Au", "Au", "Au", "Au", "Au", "Au", "Au", "Au", "Au", "Te", "Au", "Au", "Au", "Au", "Au", "Au", "Au", "Au", "Au", "Au", "Au", "Au", "Au", "Au", "Au", "Au", "Au", "Au", "Au", "Au", "Au", "Au", "Au", "Au", "Au", "Au", "Au", "Au", "Au", "Au", "Au", "Au", "Au", "Au", "Au", "Au", "Au", "Au", "Au", "Au", "Au", "Au", "Au", "Au", "Au", "Au", "Au", "Au", "Au", "Au", "Au", "Au", "Au", "Au", "Au", "Au", "Au", "Au", "Au", "Au", "Au", "Au", "Au", "Au", "Au", "Au", "Au", "Au", "Au", "Au", "Au", "Au", "Au", "Au", "Au"], "cell": [[8.748961, -2.91632, 0.0], [2.91632, 8.748961, 0.0], [1.749792, -0.583264, 21.268301]], "positions": [[10.527283, 2.262428, 17.210189], [4.687167, 2.332474, 16.842398], [4.665242, 5.308144, 17.204136], [7.665748, 2.33445, 17.210397], [10.448123, -0.601002, 17.198879], [11.934851, 3.806309, 19.186494], [6.118353, 3.73909, 19.180345], [9.060889, 0.86666, 19.278882], [3.254345, 0.920686, 19.166512], [3.269095, 3.765815, 19.18211], [0.035466, 0.014065, -0.025511], [10.529659, -0.598451, 21.250726], [10.525755, 2.335306, 21.255993], [2.941972, 2.893655, -0.012051], [2.932059, 5.825991, -0.012949], [1.526864, 1.433896, 2.077938], [10.193562, 1.459256, 2.036033], [10.228264, 4.343193, 2.036454], [4.394654, 4.376836, 1.983048], [7.30771, 1.48566, 2.017802], [2.899345, 2.97712, 4.072007], [3.038772, 5.846409, 4.056992], [5.752208, 2.913864, 4.055387], [8.773648, -0.096035, 4.055213], [8.744361, 2.91806, 4.774455], [2.701319, 2.011328, 14.718415], [10.860654, 3.26404, 14.732797], [4.349726, 4.339762, 14.710603], [6.691204, 2.683108, 14.722316], [9.063278, 0.883716, 15.078306], [4.697772, 2.340373, 12.648288], [4.13851, 6.421236, 12.744113], [9.365402, -1.099733, 12.748636], [8.758933, 2.885546, 12.729503], [11.045263, 1.197565, 12.74758], [9.64143, -3.18356, 10.686843], [9.06301, 0.88679, 10.645896], [2.641824, 2.059923, 10.68967], [10.812414, 3.214381, 10.651039], [4.387417, 4.395805, 10.687048], [8.76658, 2.928809, 8.638584], [2.419103, 4.085594, 8.590361], [4.681833, 2.355385, 8.635226], [4.103519, 6.414554, 8.609658], [9.337758, -1.159285, 8.618202], [10.878406, 3.288723, 6.634899], [4.387169, 4.392892, 6.196998], [6.632389, 2.584915, 6.649274], [9.128764, 0.803027, 6.639373], [2.670325, 2.004699, 6.590869], [4.69508, -0.657996, 17.198765], [10.517231, 5.252637, 16.853884], [7.593059, -0.522964, 17.196454], [1.832558, -0.579395, 17.201039], [7.523599, 5.226927, 17.200419], [6.105197, 0.882931, 19.174176], [9.042077, -2.090018, 19.179272], [6.138378, 6.704454, 19.268539], [9.081748, 3.828665, 19.17751], [9.102917, 6.673577, 19.165809], [5.843753, 2.919423, -0.016786], [7.603154, 5.25382, 21.239029], [4.690944, -0.58423, 21.251481], [8.768892, 5.833447, -0.00674], [5.823384, -0.014964, -0.026268], [7.340306, 4.374551, 2.031552], [4.344589, -1.435754, 2.072878], [4.370652, 1.411282, 2.077057], [7.312629, -1.456069, 1.979948], [4.415514, 7.335183, 2.06157], [8.764393, 5.935373, 4.05328], [5.906843, 0.037482, 4.065194], [11.637158, 5.799276, 4.068138], [5.887615, 5.78692, 4.071454], [2.937953, 0.00634, 4.448258], [8.528496, 4.91253, 14.724815], [5.03427, 0.345529, 14.723523], [7.26025, -1.498395, 14.709021], [9.593921, -3.140822, 14.72141], [6.139341, 6.710568, 15.075673], [10.511106, 5.246707, 12.6495], [7.074034, 0.59215, 12.746608], [6.447961, 4.721347, 12.749333], [2.927939, -0.039491, 12.757738], [5.217727, -1.737974, 12.746229], [6.734982, 2.635499, 10.65472], [6.133288, 6.709715, 10.675088], [8.460435, 4.967057, 10.657268], [4.993754, 0.284727, 10.688583], [7.308032, -1.439159, 10.689127], [2.938459, 0.012395, 8.687833], [5.287391, -1.733165, 8.619133], [10.527167, 5.323696, 8.606779], [7.011471, 0.529834, 8.588013], [6.369122, 4.689487, 8.594734], [4.935876, 0.288665, 6.585115], [7.314255, -1.448722, 6.194697], [3.856868, 8.487244, 6.591144], [6.1332, 6.766236, 6.58708], [8.421951, 5.051752, 6.642892]]}}, {"cell": "Σ5(100) twist boundary with one Te", "site": "in place of one Au, 0.3 Å from site 1, with like sites only 2.70 Å apart, 10 neighbours at 2.69–3.23 Å and the next at 3.64", "energy_from_the_grain_eV": -0.596, "k_mesh": [4, 4, 2], "energy_eV": -1310177.7804285833, "stress_GPa": [[0.9387, -0.0245, -0.1707], [-0.0245, 1.0996, 0.0235], [-0.1707, 0.0235, -0.4174]], "total_site_moment_bohr_magnetons": 0.0, "start_made_by": "relaxation in the learned potential PET-OMat", "start_angstrom": {"symbols": ["Au", "Au", "Au", "Au", "Au", "Au", "Au", "Au", "Au", "Au", "Au", "Au", "Au", "Au", "Au", "Au", "Au", "Au", "Au", "Au", "Au", "Au", "Au", "Au", "Au", "Au", "Au", "Au", "Au", "Au", "Au", "Au", "Au", "Au", "Au", "Au", "Au", "Au", "Au", "Au", "Au", "Au", "Au", "Au", "Au", "Au", "Au", "Te", "Au", "Au", "Au", "Au", "Au", "Au", "Au", "Au", "Au", "Au", "Au", "Au", "Au", "Au", "Au", "Au", "Au", "Au", "Au", "Au", "Au", "Au", "Au", "Au", "Au", "Au", "Au", "Au", "Au", "Au", "Au", "Au", "Au", "Au", "Au", "Au", "Au", "Au", "Au", "Au", "Au", "Au", "Au", "Au", "Au", "Au", "Au", "Au", "Au", "Au", "Au", "Au"], "cell": [[8.748961, -2.91632, 0.0], [2.91632, 8.748961, 0.0], [1.749792, -0.583264, 21.268301]], "positions": [[10.489224, 2.272131, 17.219046], [4.676197, 2.329783, 16.862807], [4.634772, 5.314959, 17.209858], [7.633224, 2.339164, 17.226166], [10.419792, -0.594307, 17.203964], [11.898295, 3.810293, 19.196749], [6.084064, 3.752803, 19.201233], [9.020808, 0.875543, 19.291552], [3.204858, 0.921584, 19.186216], [3.23055, 3.77334, 19.190163], [-0.024225, 0.011622, -0.004415], [10.470742, -0.579577, 21.264686], [10.471481, 2.348269, 21.273739], [2.865541, 2.920187, 0.012957], [2.882965, 5.843219, -0.004358], [1.436791, 1.457809, 2.097005], [10.114313, 1.488755, 2.057434], [10.189281, 4.371992, 2.066341], [4.326804, 4.393511, 1.992563], [7.22448, 1.517291, 2.077264], [2.739867, 3.035764, 4.110971], [3.009554, 5.887188, 4.052565], [5.597377, 2.923096, 4.056711], [8.629903, -0.013218, 4.061678], [8.907677, 2.975403, 4.309533], [2.717959, 1.980489, 14.742244], [10.893406, 3.241081, 14.73717], [4.38659, 4.307814, 14.724799], [6.716149, 2.658432, 14.717453], [9.067582, 0.875428, 15.082987], [4.72593, 2.318565, 12.652123], [4.191462, 6.39469, 12.763791], [9.395174, -1.11197, 12.768841], [8.80389, 2.868758, 12.729296], [11.095916, 1.171166, 12.754917], [9.6872, -3.198349, 10.691264], [9.125606, 0.868497, 10.645937], [2.667617, 2.041398, 10.692881], [10.899742, 3.20098, 10.689448], [4.448483, 4.363009, 10.668654], [8.895115, 2.926888, 8.684191], [2.494669, 4.077451, 8.573977], [4.758311, 2.314696, 8.630417], [4.135887, 6.397087, 8.589497], [9.387069, -1.131314, 8.576459], [10.819227, 3.358023, 6.574321], [4.309342, 4.468536, 6.215434], [6.969561, 2.574233, 6.369835], [9.328566, 0.888301, 6.517434], [2.76129, 1.982105, 6.599255], [4.661947, -0.652782, 17.213042], [10.508443, 5.245731, 16.860599], [7.553276, -0.512307, 17.208202], [1.803666, -0.578906, 17.223029], [7.503037, 5.226884, 17.200384], [6.056415, 0.899188, 19.192386], [9.002563, -2.077304, 19.190506], [6.116427, 6.702762, 19.283214], [9.040073, 3.833526, 19.196137], [9.071549, 6.679773, 19.179668], [5.790889, 2.920294, 0.011164], [7.571812, 5.240611, 21.268103], [4.647294, -0.571321, 21.253053], [8.721977, 5.831721, 0.005259], [5.782018, 0.009773, -0.004507], [7.300271, 4.347926, 2.103906], [4.306476, -1.454545, 2.055999], [4.262651, 1.426664, 2.084652], [7.253137, -1.439206, 1.99353], [4.382381, 7.365516, 2.06228], [8.719418, 5.903353, 4.082122], [5.779514, 0.002385, 4.051703], [11.596188, 5.845902, 4.094963], [5.841108, 5.80561, 4.069785], [2.891723, 0.023455, 4.440218], [8.545922, 4.894445, 14.734234], [5.060048, 0.326988, 14.736162], [7.284729, -1.516378, 14.726], [9.616847, -3.165625, 14.722668], [6.145248, 6.703309, 15.085075], [10.54264, 5.245127, 12.657935], [7.104712, 0.574982, 12.748015], [6.485544, 4.692479, 12.741985], [2.962971, -0.051717, 12.752406], [5.247806, -1.750693, 12.755643], [6.795748, 2.607208, 10.639174], [6.173027, 6.683964, 10.671276], [8.506228, 4.956296, 10.66857], [5.037809, 0.271592, 10.685455], [7.363767, -1.43786, 10.688684], [2.964071, -0.006307, 8.693706], [5.330585, -1.762488, 8.647589], [10.597285, 5.330839, 8.626474], [7.091789, 0.520138, 8.552004], [6.416719, 4.642913, 8.557723], [4.972389, 0.218423, 6.624983], [7.342166, -1.4419, 6.222378], [3.883379, 8.493998, 6.588951], [6.157704, 6.734158, 6.591749], [8.510866, 5.020633, 6.635077]]}, "relaxed_by_dft_angstrom": {"symbols": ["Au", "Au", "Au", "Au", "Au", "Au", "Au", "Au", "Au", "Au", "Au", "Au", "Au", "Au", "Au", "Au", "Au", "Au", "Au", "Au", "Au", "Au", "Au", "Au", "Au", "Au", "Au", "Au", "Au", "Au", "Au", "Au", "Au", "Au", "Au", "Au", "Au", "Au", "Au", "Au", "Au", "Au", "Au", "Au", "Au", "Au", "Au", "Te", "Au", "Au", "Au", "Au", "Au", "Au", "Au", "Au", "Au", "Au", "Au", "Au", "Au", "Au", "Au", "Au", "Au", "Au", "Au", "Au", "Au", "Au", "Au", "Au", "Au", "Au", "Au", "Au", "Au", "Au", "Au", "Au", "Au", "Au", "Au", "Au", "Au", "Au", "Au", "Au", "Au", "Au", "Au", "Au", "Au", "Au", "Au", "Au", "Au", "Au", "Au", "Au"], "cell": [[8.748961, -2.91632, 0.0], [2.91632, 8.748961, 0.0], [1.749792, -0.583264, 21.268301]], "positions": [[10.491175, 2.271572, 17.220551], [4.678955, 2.328095, 16.858621], [4.636414, 5.314379, 17.207562], [7.640594, 2.341758, 17.225205], [10.425038, -0.594708, 17.204957], [11.894313, 3.81139, 19.194841], [6.080295, 3.750174, 19.198166], [9.017285, 0.876039, 19.292134], [3.205702, 0.921615, 19.188696], [3.227266, 3.774081, 19.187951], [-0.031355, 0.012989, -0.007056], [10.472009, -0.577355, 21.263462], [10.465589, 2.349181, 21.271452], [2.868199, 2.916117, 0.006078], [2.872123, 5.842855, -0.010392], [1.440972, 1.454051, 2.089224], [10.116, 1.482678, 2.057765], [10.189882, 4.367032, 2.069585], [4.319643, 4.3989, 1.974253], [7.229864, 1.516264, 2.079315], [2.739859, 3.020224, 4.110147], [3.023403, 5.881606, 4.054469], [5.568487, 2.941534, 4.01597], [8.641658, -0.025387, 4.068033], [8.942055, 2.966488, 4.306548], [2.717991, 1.983921, 14.73613], [10.895012, 3.24358, 14.738857], [4.381353, 4.313665, 14.720336], [6.712657, 2.665126, 14.724086], [9.070842, 0.873056, 15.081681], [4.727787, 2.320986, 12.654266], [4.184743, 6.396908, 12.757391], [9.397437, -1.108801, 12.760928], [8.802741, 2.860196, 12.75065], [11.09614, 1.172043, 12.750747], [9.688505, -3.202882, 10.687454], [9.11681, 0.869138, 10.648887], [2.66457, 2.037809, 10.692611], [10.888085, 3.20053, 10.682793], [4.442871, 4.367831, 10.6751], [8.875656, 2.919262, 8.689102], [2.486503, 4.074646, 8.576986], [4.752055, 2.319376, 8.647458], [4.13839, 6.387561, 8.58738], [9.374087, -1.135643, 8.5764], [10.821464, 3.353446, 6.580658], [4.30477, 4.476729, 6.216629], [6.943721, 2.621186, 6.307962], [9.303251, 0.88984, 6.535969], [2.750652, 1.983171, 6.609689], [4.661615, -0.651375, 17.215215], [10.510524, 5.246515, 16.861513], [7.55513, -0.510437, 17.210671], [1.801896, -0.574395, 17.221423], [7.50081, 5.228785, 17.201726], [6.058795, 0.898669, 19.191455], [8.999821, -2.074796, 19.189741], [6.106128, 6.703112, 19.280564], [9.037883, 3.8381, 19.196104], [9.067758, 6.680854, 19.181402], [5.793079, 2.92197, 0.009563], [7.571057, 5.245078, 21.262682], [4.642921, -0.574842, 21.248958], [8.722009, 5.831814, 0.00822], [5.782895, 0.0068, -0.00411], [7.302991, 4.350006, 2.1052], [4.31068, -1.45255, 2.058769], [4.265544, 1.410122, 2.078033], [7.259404, -1.439139, 1.991152], [4.379695, 7.362754, 2.050805], [8.721204, 5.898004, 4.081411], [5.803795, -0.003272, 4.061027], [11.607972, 5.839477, 4.088993], [5.840255, 5.822942, 4.06911], [2.908425, 0.022144, 4.451354], [8.550918, 4.897909, 14.737331], [5.058823, 0.328079, 14.735671], [7.28828, -1.515147, 14.728227], [9.619981, -3.159094, 14.718604], [6.143512, 6.707264, 15.084685], [10.54673, 5.244074, 12.658341], [7.101547, 0.572249, 12.755054], [6.486583, 4.698925, 12.752219], [2.965966, -0.055412, 12.753247], [5.25126, -1.752562, 12.760385], [6.791831, 2.610625, 10.659141], [6.175557, 6.685823, 10.67251], [8.507719, 4.954108, 10.678436], [5.038167, 0.268024, 10.688489], [7.363996, -1.441559, 10.689707], [2.966167, -0.008141, 8.695425], [5.344236, -1.757174, 8.647407], [10.597744, 5.324948, 8.627911], [7.08571, 0.536923, 8.548321], [6.420084, 4.643752, 8.583721], [4.972071, 0.233823, 6.629849], [7.345511, -1.46816, 6.212595], [3.894236, 8.477058, 6.587475], [6.180979, 6.730701, 6.60227], [8.51692, 5.014198, 6.642678]]}}, {"cell": "Σ5(100) twist boundary with one Te", "site": "in place of one Au, 1.0 Å from site 3, 6 neighbours at 2.68–2.98 Å and the next at 3.35", "energy_from_the_grain_eV": -0.408, "k_mesh": [4, 4, 2], "energy_eV": -1310177.567135738, "stress_GPa": [[0.5365, -0.0626, -0.3734], [-0.0626, 0.5356, -0.2361], [-0.3734, -0.2361, -0.8092]], "total_site_moment_bohr_magnetons": 0.0, "start_made_by": "relaxation in the learned potential PET-OMat", "start_angstrom": {"symbols": ["Au", "Au", "Au", "Au", "Au", "Au", "Au", "Au", "Au", "Au", "Au", "Au", "Au", "Au", "Au", "Au", "Au", "Au", "Au", "Au", "Au", "Au", "Au", "Au", "Au", "Au", "Au", "Au", "Au", "Au", "Au", "Au", "Au", "Au", "Au", "Au", "Au", "Au", "Au", "Au", "Au", "Au", "Au", "Au", "Au", "Au", "Au", "Au", "Au", "Au", "Au", "Au", "Au", "Au", "Au", "Au", "Au", "Au", "Au", "Au", "Au", "Au", "Au", "Au", "Au", "Au", "Au", "Au", "Au", "Te", "Au", "Au", "Au", "Au", "Au", "Au", "Au", "Au", "Au", "Au", "Au", "Au", "Au", "Au", "Au", "Au", "Au", "Au", "Au", "Au", "Au", "Au", "Au", "Au", "Au", "Au", "Au", "Au", "Au", "Au"], "cell": [[8.748961, -2.91632, 0.0], [2.91632, 8.748961, 0.0], [1.749792, -0.583264, 21.268301]], "positions": [[10.439496, 2.225339, 17.157298], [4.652225, 2.343883, 16.844324], [4.564082, 5.274364, 17.198592], [7.586766, 2.271953, 17.194534], [10.319922, -0.699398, 17.123483], [11.81219, 3.723711, 19.195678], [6.018468, 3.706091, 19.155433], [8.953781, 0.801077, 19.231489], [3.102251, 0.832625, 19.176147], [3.132927, 3.678459, 19.103093], [-0.128543, -0.134924, 0.002319], [10.331015, -0.689046, 21.190701], [10.36805, 2.248087, 21.222775], [2.799861, 2.861064, -0.10609], [2.776195, 5.772905, 0.017739], [1.358608, 1.447136, 1.88657], [9.989338, 1.369152, 1.987254], [9.972984, 4.243032, 2.091495], [4.179038, 4.188071, 1.952593], [7.147879, 1.284191, 2.045329], [2.778764, 2.784867, 4.00783], [2.626491, 5.537957, 4.073988], [5.614925, 2.545357, 4.231824], [8.711551, -0.238309, 4.081462], [8.524652, 2.780222, 4.236462], [2.783036, 2.103983, 14.711715], [10.976513, 3.33686, 14.751319], [4.458871, 4.396981, 14.667177], [6.77345, 2.778049, 14.689637], [9.081854, 0.919844, 15.036464], [4.786898, 2.406496, 12.633019], [4.274221, 6.519635, 12.750432], [9.490832, -1.019245, 12.718712], [8.896557, 2.971879, 12.747273], [11.171908, 1.288504, 12.720738], [9.8179, -3.087291, 10.666743], [9.195481, 0.993014, 10.656902], [2.771354, 2.154019, 10.638253], [10.990601, 3.319403, 10.662827], [4.552748, 4.504777, 10.677766], [8.953282, 3.029217, 8.640009], [2.519504, 4.223722, 8.616831], [4.880043, 2.506644, 8.65308], [4.352481, 6.507913, 8.597973], [9.46775, -0.999817, 8.592325], [11.055761, 3.382251, 6.651561], [4.483824, 4.408395, 6.468594], [6.977643, 2.86381, 6.576971], [9.312007, 1.096996, 6.419074], [2.7568, 2.172087, 6.662581], [4.580255, -0.685553, 17.182586], [10.469052, 5.253845, 16.85448], [7.451057, -0.554352, 17.189263], [1.728606, -0.667807, 17.226177], [7.433933, 5.164292, 17.140366], [5.968975, 0.838064, 19.140752], [8.896389, -2.153037, 19.14673], [6.039583, 6.62017, 19.282973], [8.972446, 3.768606, 19.144514], [8.960848, 6.603591, 19.167065], [5.696541, 2.776222, -0.051103], [7.426858, 5.114042, 21.259798], [4.5661, -0.680955, 21.230541], [8.621418, 5.732174, -0.010434], [5.698992, -0.112551, -0.03298], [7.050756, 4.142863, 2.023261], [4.191448, -1.613378, 1.964652], [4.259611, 1.239519, 2.093005], [7.221517, -1.668101, 2.063842], [4.346436, 7.658836, 2.958597], [8.243609, 5.693253, 4.033607], [5.890669, -0.298681, 4.092782], [10.968467, 5.526337, 4.560761], [5.511366, 5.370565, 4.136425], [3.172592, 0.08352, 4.689105], [8.611872, 5.019, 14.70928], [5.138022, 0.404637, 14.760579], [7.377799, -1.439588, 14.66418], [9.704021, -3.044082, 14.711468], [6.168713, 6.755476, 15.044516], [10.640946, 5.329767, 12.635848], [7.170831, 0.683904, 12.731953], [6.587251, 4.817927, 12.715526], [3.061177, 0.057906, 12.737642], [5.346358, -1.618211, 12.717183], [6.893056, 2.758221, 10.674532], [6.318288, 6.821499, 10.64899], [8.638239, 5.089224, 10.643689], [5.141894, 0.409421, 10.635076], [7.451584, -1.32211, 10.652895], [3.128853, 0.0916, 8.613212], [5.466598, -1.578413, 8.536012], [10.734285, 5.410049, 8.651177], [7.200742, 0.736831, 8.548549], [6.646044, 4.819851, 8.584834], [5.158967, 0.589714, 6.575989], [7.475831, -1.209397, 6.426303], [4.043771, 8.577665, 6.616964], [6.422512, 6.69432, 6.446133], [8.810871, 5.079103, 6.598703]]}, "relaxed_by_dft_angstrom": {"symbols": ["Au", "Au", "Au", "Au", "Au", "Au", "Au", "Au", "Au", "Au", "Au", "Au", "Au", "Au", "Au", "Au", "Au", "Au", "Au", "Au", "Au", "Au", "Au", "Au", "Au", "Au", "Au", "Au", "Au", "Au", "Au", "Au", "Au", "Au", "Au", "Au", "Au", "Au", "Au", "Au", "Au", "Au", "Au", "Au", "Au", "Au", "Au", "Au", "Au", "Au", "Au", "Au", "Au", "Au", "Au", "Au", "Au", "Au", "Au", "Au", "Au", "Au", "Au", "Au", "Au", "Au", "Au", "Au", "Au", "Te", "Au", "Au", "Au", "Au", "Au", "Au", "Au", "Au", "Au", "Au", "Au", "Au", "Au", "Au", "Au", "Au", "Au", "Au", "Au", "Au", "Au", "Au", "Au", "Au", "Au", "Au", "Au", "Au", "Au", "Au"], "cell": [[8.748961, -2.91632, 0.0], [2.91632, 8.748961, 0.0], [1.749792, -0.583264, 21.268301]], "positions": [[10.435621, 2.229458, 17.16196], [4.646276, 2.334892, 16.849308], [4.56004, 5.270237, 17.195812], [7.585731, 2.271861, 17.200744], [10.318455, -0.697295, 17.116834], [11.813747, 3.71833, 19.194484], [6.009238, 3.703043, 19.154492], [8.951724, 0.799103, 19.231874], [3.103772, 0.837866, 19.157746], [3.130885, 3.677242, 19.10768], [-0.123901, -0.129454, -0.010998], [10.337789, -0.690028, 21.187232], [10.37359, 2.245729, 21.223403], [2.799074, 2.857576, -0.093696], [2.782316, 5.778726, 0.026237], [1.351871, 1.420225, 1.889376], [9.995318, 1.359564, 1.98129], [9.975258, 4.238053, 2.08689], [4.192282, 4.193266, 1.951747], [7.155292, 1.311407, 2.047563], [2.76695, 2.788223, 3.996226], [2.631601, 5.540608, 4.067765], [5.600483, 2.53621, 4.244227], [8.702002, -0.263727, 4.075273], [8.522556, 2.782728, 4.226709], [2.791315, 2.100813, 14.705497], [10.987852, 3.333016, 14.749308], [4.464495, 4.391045, 14.668282], [6.783693, 2.783787, 14.696158], [9.087688, 0.92896, 15.034386], [4.80384, 2.40953, 12.631413], [4.277068, 6.524997, 12.749686], [9.48989, -1.010572, 12.714498], [8.906682, 2.977624, 12.749152], [11.180608, 1.282908, 12.720834], [9.817879, -3.082725, 10.655852], [9.197347, 0.999257, 10.655562], [2.769092, 2.147714, 10.644116], [10.987724, 3.322967, 10.665565], [4.546154, 4.505167, 10.682271], [8.953941, 3.037427, 8.643966], [2.510117, 4.21801, 8.6228], [4.872101, 2.496536, 8.669682], [4.327297, 6.511858, 8.607374], [9.459777, -0.994695, 8.584692], [11.040289, 3.384607, 6.641871], [4.498783, 4.40564, 6.520311], [6.996469, 2.830652, 6.583341], [9.3169, 1.099653, 6.408426], [2.752121, 2.181155, 6.655449], [4.576475, -0.696431, 17.18104], [10.470759, 5.247921, 16.853623], [7.446201, -0.55751, 17.193665], [1.730564, -0.674338, 17.211668], [7.427052, 5.157724, 17.132374], [5.965801, 0.83972, 19.139257], [8.898116, -2.159434, 19.130836], [6.030255, 6.618089, 19.274022], [8.969888, 3.769005, 19.146359], [8.959737, 6.596635, 19.159419], [5.701035, 2.795272, -0.058388], [7.420526, 5.130159, 21.257155], [4.561179, -0.674778, 21.208155], [8.631616, 5.73131, -0.02234], [5.709228, -0.099287, -0.048268], [7.059187, 4.168709, 2.017299], [4.212958, -1.587416, 1.930665], [4.263449, 1.248723, 2.074591], [7.219785, -1.658812, 2.041104], [4.404341, 7.643989, 3.030488], [8.244204, 5.722952, 4.018775], [5.887812, -0.283295, 4.075387], [10.953417, 5.528057, 4.560395], [5.509309, 5.321195, 4.162014], [3.173886, 0.099641, 4.737664], [8.622923, 5.016415, 14.705239], [5.145503, 0.404681, 14.762397], [7.38227, -1.438256, 14.669871], [9.707936, -3.035037, 14.703672], [6.172424, 6.755469, 15.037298], [10.650505, 5.339173, 12.627074], [7.176865, 0.684834, 12.739655], [6.584219, 4.820452, 12.716376], [3.068875, 0.060602, 12.739016], [5.351348, -1.62738, 12.724], [6.898305, 2.754431, 10.681946], [6.309151, 6.825046, 10.64986], [8.628122, 5.090322, 10.645926], [5.139937, 0.397276, 10.645569], [7.452094, -1.31847, 10.655655], [3.129015, 0.095087, 8.60893], [5.462265, -1.598558, 8.53932], [10.713248, 5.418899, 8.641753], [7.19525, 0.730667, 8.562287], [6.624746, 4.804411, 8.594212], [5.166134, 0.593664, 6.585063], [7.45877, -1.206618, 6.43087], [4.030425, 8.578214, 6.631921], [6.410341, 6.692346, 6.466712], [8.775741, 5.057148, 6.576046]]}}], "run_times": ["r²SCAN equation of state in the DFT code (1 atoms): 14 s on 16 vCPUs (Intel Xeon).", "vibrations with the learned potential PET-OMat (108 atoms): 68 s on 16 vCPUs (Intel Xeon).", "search for sites, and vibrations, with the learned potential PET-OMat, 4 runs (96 to 108 atoms): 93 to 331 s each on 16 vCPUs (AMD EPYC).", "r²SCAN relaxation, 7 runs (96 to 108 atoms): 95 to 301 s each on 16 vCPUs (AMD EPYC, Intel Xeon).", "search for the boundary's structure with the learned potential PET-OMat, 3 runs (96 to 100 atoms): 54 to 71 s each on 16 vCPUs (AMD EPYC, Intel Xeon).", "r²SCAN relaxation, 7 runs (96 to 100 atoms): 165 to 504 s each on 60 vCPUs (AMD EPYC)."]}